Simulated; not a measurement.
{"material": "Na in Ag at 500 K", "family": "solutes at the grain boundaries of a chip's metals", "design": {"metal": "Ag", "solute": "Na", "kelvin": 500}, "subject": "A solute's segregation to high-angle grain boundaries of a metal", "method": "The DFT code: r²SCAN with PAW at 420 eV and Gaussian smearing of 0.2 eV, extrapolated to none, with spin where the host is Ni, and a starting spin on solutes that may keep one. One solute lies in a cube of 108 atoms, or at one of three high-angle boundaries in a periodic bicrystal of 88 to 100. The learned potential PET-OMat (or PET-MAD, for O and F in Ni) picks up to four sites at each, and DFT relaxes them. The boundaries' widths, the harmonic vibrations and the thermal expansion come from such a potential. White and Coghlan's isotherm combines the sites. Each energy is corrected, from DFT's stress, for the strain that the cell would release if the grain could swell or the boundary widen. The boundary's stiffness is the potential's.", "check_against_measurements": {"summary": "Fourteen pairs, eleven in Cu or Ni and one each in Al, Pt and Nb, were compared with tracer diffusion, Auger spectra, microanalysis and boundary energies (among them Divinski and co-workers' on Ag, Bi, Ge and Ni in Cu), whose methods can differ by 0.3 eV, and by 0.9 for Fe in Cu. The change between two solutes, which was tested only in Cu and Ni, was 0.28 eV off, against 0.46 for predicting no change (in Cu alone, 0.27 against 0.34), with 17 of 18 large changes in the right direction, and our values were on average 0.2 eV too strong, and up to 0.5, or 0.7 for Co in Nb, a metal that isn't offered because one of our boundaries in it is unsound. The measured values were about 0.6 of ours, so the error grows with the strength, and none stronger than −1.1 eV was checked outside Fe. In Fe, which isn't offered, ten pairs did worse than predicting no change (0.55 against 0.35). Six more pairs, whose measurements are probably only bounds, came out 0.2 to 0.7 eV stronger than those, and nothing checks a solute in Ag, the deepest site or the added volume. The clean boundaries' energies, which the reports print, failed a check against hot metals (0.92 J/m² in Cu, against 0.63).", "properties": {"free energy of segregation to the boundaries": {"bar": "missed, with an error in a change of 0.28 eV on the fourteen pairs that we picked after seeing the measurements and before calculating, which is just at the bar and beats the 0.46 of predicting no change, and of 0.47 eV, with 12 of 18 large changes in the right direction, under the rules as first written, where predicting no change gives 0.39", "least_change_taken_as_resolved": "0.55 eV"}}, "failed": {"a clean boundary's energy": "an error in a change of 0.60 in the logarithm, against a bar of 0.30 and 0.50 for predicting no change"}}, "limits": "Three ordered boundaries stand for a polycrystal's. The sites fill independently, so solutes neither attract nor repel one another, beyond their own images 7 to 10 Å away. Whether the solute would dissolve or precipitate isn't tested. A site is set aside if the boundary rebuilds around it and stays so without the solute. In the small cell one grain can slide about 1 Å towards a solute. Such sites are kept, and their number is rough. A solute with no preference comes out near −0.05 eV, since the sites that are counted can make several monolayers. A solute with spin starts from one state in each cell, and no lower one is sought. In test cells of non-magnetic metals, of which only Cu's had a grain boundary, other starts lowered none by more than 0.13 eV, except Co in Au (0.7 eV).", "values": [{"property": "volume that one dissolved atom adds", "value": 3.806, "unit": "Å³"}, {"property": "free energy of segregation to the boundaries", "value": -0.287, "unit": "eV"}, {"property": "segregation energy at the deepest site that was calculated", "value": -0.373, "unit": "eV"}], "free_energy_of_segregation_eV_by_kelvin": {"400": -0.295, "500": -0.287, "600": -0.282, "700": -0.279, "800": -0.277, "900": -0.277}, "report": "Ag is fcc here, with a = 4.105 Å and a bulk modulus of 102 GPa.\nIn the grain, Na (in place of one Ag, 12 neighbours at 2.94 Å and the next at 4.09) changes the volume by +3.81 Å³, or +22% of one Ag atom's. The learned potential PET-OMat relaxed that cell, and r²SCAN's forces on it were too small to ask for a further step.\nThe energy to move one Na from the grain to each site, without vibrations, so that a negative one attracts it. The learned potential PET-OMat picked and first relaxed these sites, and r²SCAN in the DFT code relaxed them further wherever its forces asked for that. A site's number names a place in that clean boundary, and is the same for every solute in this metal. Its count can take in other sites that are nearly alike.\n  Σ5(210) tilt, clean 0.58 J/m² at 0 K:\n    -0.37 eV, counted as 10.6 sites/nm² (in place of one Ag, 0.5 Å from site 2, 15 neighbours at 2.85–3.61 Å and the next at 4.12)\n    -0.36 eV, counted as 5.3 sites/nm² (in place of one Ag, 0.0 Å from site 3, 12 neighbours at 3.05–3.17 Å and the next at 3.99)\n    -0.07 eV, counted as 10.6 sites/nm² (in place of one Ag, 0.3 Å from site 1, with like sites only 2.62 Å apart, 10 neighbours at 2.60–3.21 Å and the next at 3.84)\n  Σ9(221) tilt, clean 0.45 J/m² at 0 K:\n    -0.28 eV, counted as 7.9 sites/nm² (in place of one Ag, 0.4 Å from site 3, with like sites only 2.90 Å apart, 11 neighbours at 2.71–3.22 Å and the next at 3.67)\n    -0.10 eV, counted as 7.9 sites/nm² (in place of one Ag, 0.2 Å from site 5, with like sites only 2.90 Å apart, 12 neighbours at 2.87–3.33 Å and the next at 3.79)\n    -0.10 eV, counted as 7.9 sites/nm² (in place of one Ag, 0.2 Å from site 7, with like sites only 2.90 Å apart, 11 neighbours at 2.86–3.15 Å and the next at 3.86)\n  Σ5(100) twist, clean 0.47 J/m² at 0 K:\n    -0.30 eV, counted as 4.7 sites/nm² (in place of one Ag, 0.0 Å from site 2, 12 neighbours at 3.04–3.08 Å and the next at 3.98)\n    -0.19 eV, counted as 19.0 sites/nm² (in place of one Ag, 0.2 Å from site 1, with like sites only 2.71 Å apart, 11 neighbours at 2.73–3.38 Å and the next at 3.79)\n    -0.04 eV, counted as 19.0 sites/nm² (in place of one Ag, 0.0 Å from site 3, with like sites only 2.85 Å apart, 12 neighbours at 2.88–3.09 Å and the next at 3.98)\nTo the three boundaries together, at 500 K and a quarter of a monolayer, the free energy of segregation is -0.29 eV. It would be -0.32 without the vibrations and thermal expansion, which are the learned potential's, on the structures that it relaxed.", "cells": [{"cell": "clean grain", "dft_version": "0.2.0", "k_mesh": [6, 6, 6], "energy_eV": -821225.5032094361, "stress_GPa": [[0.0319, -0.0, 0.0], [-0.0, 0.0319, -0.0], [0.0, -0.0, 0.0319]], "total_site_moment_bohr_magnetons": 0.0, "start_made_by": "the ideal lattice", "start_angstrom": {"symbols": ["Ag", "Ag", "Ag", "Ag", "Ag", "Ag", "Ag", "Ag", "Ag", "Ag", "Ag", "Ag", "Ag", "Ag", "Ag", "Ag", "Ag", "Ag", "Ag", "Ag", "Ag", "Ag", "Ag", "Ag", "Ag", "Ag", "Ag", "Ag", "Ag", "Ag", "Ag", "Ag", "Ag", "Ag", "Ag", "Ag", "Ag", "Ag", "Ag", "Ag", "Ag", "Ag", "Ag", "Ag", "Ag", "Ag", "Ag", "Ag", "Ag", "Ag", "Ag", "Ag", "Ag", "Ag", "Ag", "Ag", "Ag", "Ag", "Ag", "Ag", "Ag", "Ag", "Ag", "Ag", "Ag", "Ag", "Ag", "Ag", "Ag", "Ag", "Ag", "Ag", "Ag", "Ag", "Ag", "Ag", "Ag", "Ag", "Ag", "Ag", "Ag", "Ag", "Ag", "Ag", "Ag", "Ag", "Ag", "Ag", "Ag", "Ag", "Ag", "Ag", "Ag", "Ag", "Ag", "Ag", "Ag", "Ag", "Ag", "Ag", "Ag", "Ag", "Ag", "Ag", "Ag", "Ag", "Ag", "Ag"], "cell": [[12.3144, 0.0, 0.0], [0.0, 12.3144, 0.0], [0.0, 0.0, 12.3144]], "positions": [[0.0, 0.0, 0.0], [0.0, 2.0524, 2.0524], [2.0524, 0.0, 2.0524], [2.0524, 2.0524, 0.0], [0.0, 0.0, 4.1048], [0.0, 2.0524, 6.1572], [2.0524, 0.0, 6.1572], [2.0524, 2.0524, 4.1048], [0.0, 0.0, 8.2096], [0.0, 2.0524, 10.262], [2.0524, 0.0, 10.262], [2.0524, 2.0524, 8.2096], [0.0, 4.1048, 0.0], [0.0, 6.1572, 2.0524], [2.0524, 4.1048, 2.0524], [2.0524, 6.1572, 0.0], [0.0, 4.1048, 4.1048], [0.0, 6.1572, 6.1572], [2.0524, 4.1048, 6.1572], [2.0524, 6.1572, 4.1048], [0.0, 4.1048, 8.2096], [0.0, 6.1572, 10.262], [2.0524, 4.1048, 10.262], [2.0524, 6.1572, 8.2096], [0.0, 8.2096, 0.0], [0.0, 10.262, 2.0524], [2.0524, 8.2096, 2.0524], [2.0524, 10.262, 0.0], [0.0, 8.2096, 4.1048], [0.0, 10.262, 6.1572], [2.0524, 8.2096, 6.1572], [2.0524, 10.262, 4.1048], [0.0, 8.2096, 8.2096], [0.0, 10.262, 10.262], [2.0524, 8.2096, 10.262], [2.0524, 10.262, 8.2096], [4.1048, 0.0, 0.0], [4.1048, 2.0524, 2.0524], [6.1572, 0.0, 2.0524], [6.1572, 2.0524, 0.0], [4.1048, 0.0, 4.1048], [4.1048, 2.0524, 6.1572], [6.1572, 0.0, 6.1572], [6.1572, 2.0524, 4.1048], [4.1048, 0.0, 8.2096], [4.1048, 2.0524, 10.262], [6.1572, 0.0, 10.262], [6.1572, 2.0524, 8.2096], [4.1048, 4.1048, 0.0], [4.1048, 6.1572, 2.0524], [6.1572, 4.1048, 2.0524], [6.1572, 6.1572, 0.0], [4.1048, 4.1048, 4.1048], [4.1048, 6.1572, 6.1572], [6.1572, 4.1048, 6.1572], [6.1572, 6.1572, 4.1048], [4.1048, 4.1048, 8.2096], [4.1048, 6.1572, 10.262], [6.1572, 4.1048, 10.262], [6.1572, 6.1572, 8.2096], [4.1048, 8.2096, 0.0], [4.1048, 10.262, 2.0524], [6.1572, 8.2096, 2.0524], [6.1572, 10.262, 0.0], [4.1048, 8.2096, 4.1048], [4.1048, 10.262, 6.1572], [6.1572, 8.2096, 6.1572], [6.1572, 10.262, 4.1048], [4.1048, 8.2096, 8.2096], [4.1048, 10.262, 10.262], [6.1572, 8.2096, 10.262], [6.1572, 10.262, 8.2096], [8.2096, 0.0, 0.0], [8.2096, 2.0524, 2.0524], [10.262, 0.0, 2.0524], [10.262, 2.0524, 0.0], [8.2096, 0.0, 4.1048], [8.2096, 2.0524, 6.1572], [10.262, 0.0, 6.1572], [10.262, 2.0524, 4.1048], [8.2096, 0.0, 8.2096], [8.2096, 2.0524, 10.262], [10.262, 0.0, 10.262], [10.262, 2.0524, 8.2096], [8.2096, 4.1048, 0.0], [8.2096, 6.1572, 2.0524], [10.262, 4.1048, 2.0524], [10.262, 6.1572, 0.0], [8.2096, 4.1048, 4.1048], [8.2096, 6.1572, 6.1572], [10.262, 4.1048, 6.1572], [10.262, 6.1572, 4.1048], [8.2096, 4.1048, 8.2096], [8.2096, 6.1572, 10.262], [10.262, 4.1048, 10.262], [10.262, 6.1572, 8.2096], [8.2096, 8.2096, 0.0], [8.2096, 10.262, 2.0524], [10.262, 8.2096, 2.0524], [10.262, 10.262, 0.0], [8.2096, 8.2096, 4.1048], [8.2096, 10.262, 6.1572], [10.262, 8.2096, 6.1572], [10.262, 10.262, 4.1048], [8.2096, 8.2096, 8.2096], [8.2096, 10.262, 10.262], [10.262, 8.2096, 10.262], [10.262, 10.262, 8.2096]]}, "relaxed_by_dft_angstrom": {"symbols": ["Ag", "Ag", "Ag", "Ag", "Ag", "Ag", "Ag", "Ag", "Ag", "Ag", "Ag", "Ag", "Ag", "Ag", "Ag", "Ag", "Ag", "Ag", "Ag", "Ag", "Ag", "Ag", "Ag", "Ag", "Ag", "Ag", "Ag", "Ag", "Ag", "Ag", "Ag", "Ag", "Ag", "Ag", "Ag", "Ag", "Ag", "Ag", "Ag", "Ag", "Ag", "Ag", "Ag", "Ag", "Ag", "Ag", "Ag", "Ag", "Ag", "Ag", "Ag", "Ag", "Ag", "Ag", "Ag", "Ag", "Ag", "Ag", "Ag", "Ag", "Ag", "Ag", "Ag", "Ag", "Ag", "Ag", "Ag", "Ag", "Ag", "Ag", "Ag", "Ag", "Ag", "Ag", "Ag", "Ag", "Ag", "Ag", "Ag", "Ag", "Ag", "Ag", "Ag", "Ag", "Ag", "Ag", "Ag", "Ag", "Ag", "Ag", "Ag", "Ag", "Ag", "Ag", "Ag", "Ag", "Ag", "Ag", "Ag", "Ag", "Ag", "Ag", "Ag", "Ag", "Ag", "Ag", "Ag", "Ag"], "cell": [[12.3144, 0.0, 0.0], [0.0, 12.3144, 0.0], [0.0, 0.0, 12.3144]], "positions": [[0.0, 0.0, 0.0], [0.0, 2.0524, 2.0524], [2.0524, 0.0, 2.0524], [2.0524, 2.0524, 0.0], [0.0, 0.0, 4.1048], [0.0, 2.0524, 6.1572], [2.0524, 0.0, 6.1572], [2.0524, 2.0524, 4.1048], [0.0, 0.0, 8.2096], [0.0, 2.0524, 10.262], [2.0524, 0.0, 10.262], [2.0524, 2.0524, 8.2096], [0.0, 4.1048, 0.0], [0.0, 6.1572, 2.0524], [2.0524, 4.1048, 2.0524], [2.0524, 6.1572, 0.0], [0.0, 4.1048, 4.1048], [0.0, 6.1572, 6.1572], [2.0524, 4.1048, 6.1572], [2.0524, 6.1572, 4.1048], [0.0, 4.1048, 8.2096], [0.0, 6.1572, 10.262], [2.0524, 4.1048, 10.262], [2.0524, 6.1572, 8.2096], [0.0, 8.2096, 0.0], [0.0, 10.262, 2.0524], [2.0524, 8.2096, 2.0524], [2.0524, 10.262, 0.0], [0.0, 8.2096, 4.1048], [0.0, 10.262, 6.1572], [2.0524, 8.2096, 6.1572], [2.0524, 10.262, 4.1048], [0.0, 8.2096, 8.2096], [0.0, 10.262, 10.262], [2.0524, 8.2096, 10.262], [2.0524, 10.262, 8.2096], [4.1048, 0.0, 0.0], [4.1048, 2.0524, 2.0524], [6.1572, 0.0, 2.0524], [6.1572, 2.0524, 0.0], [4.1048, 0.0, 4.1048], [4.1048, 2.0524, 6.1572], [6.1572, 0.0, 6.1572], [6.1572, 2.0524, 4.1048], [4.1048, 0.0, 8.2096], [4.1048, 2.0524, 10.262], [6.1572, 0.0, 10.262], [6.1572, 2.0524, 8.2096], [4.1048, 4.1048, 0.0], [4.1048, 6.1572, 2.0524], [6.1572, 4.1048, 2.0524], [6.1572, 6.1572, 0.0], [4.1048, 4.1048, 4.1048], [4.1048, 6.1572, 6.1572], [6.1572, 4.1048, 6.1572], [6.1572, 6.1572, 4.1048], [4.1048, 4.1048, 8.2096], [4.1048, 6.1572, 10.262], [6.1572, 4.1048, 10.262], [6.1572, 6.1572, 8.2096], [4.1048, 8.2096, 0.0], [4.1048, 10.262, 2.0524], [6.1572, 8.2096, 2.0524], [6.1572, 10.262, 0.0], [4.1048, 8.2096, 4.1048], [4.1048, 10.262, 6.1572], [6.1572, 8.2096, 6.1572], [6.1572, 10.262, 4.1048], [4.1048, 8.2096, 8.2096], [4.1048, 10.262, 10.262], [6.1572, 8.2096, 10.262], [6.1572, 10.262, 8.2096], [8.2096, 0.0, 0.0], [8.2096, 2.0524, 2.0524], [10.262, 0.0, 2.0524], [10.262, 2.0524, 0.0], [8.2096, 0.0, 4.1048], [8.2096, 2.0524, 6.1572], [10.262, 0.0, 6.1572], [10.262, 2.0524, 4.1048], [8.2096, 0.0, 8.2096], [8.2096, 2.0524, 10.262], [10.262, 0.0, 10.262], [10.262, 2.0524, 8.2096], [8.2096, 4.1048, 0.0], [8.2096, 6.1572, 2.0524], [10.262, 4.1048, 2.0524], [10.262, 6.1572, 0.0], [8.2096, 4.1048, 4.1048], [8.2096, 6.1572, 6.1572], [10.262, 4.1048, 6.1572], [10.262, 6.1572, 4.1048], [8.2096, 4.1048, 8.2096], [8.2096, 6.1572, 10.262], [10.262, 4.1048, 10.262], [10.262, 6.1572, 8.2096], [8.2096, 8.2096, 0.0], [8.2096, 10.262, 2.0524], [10.262, 8.2096, 2.0524], [10.262, 10.262, 0.0], [8.2096, 8.2096, 4.1048], [8.2096, 10.262, 6.1572], [10.262, 8.2096, 6.1572], [10.262, 10.262, 4.1048], [8.2096, 8.2096, 8.2096], [8.2096, 10.262, 10.262], [10.262, 8.2096, 10.262], [10.262, 10.262, 8.2096]]}}, {"cell": "grain with one Na", "site": "in place of one Ag, 12 neighbours at 2.94 Å and the next at 4.09", "energy_from_the_grain_eV": 0.0, "k_mesh": [6, 6, 6], "energy_eV": -815110.0804206479, "stress_GPa": [[-0.1764, -0.0, -0.0], [-0.0, -0.1764, -0.0], [-0.0, -0.0, -0.1764]], "total_site_moment_bohr_magnetons": 0.0, "start_made_by": "relaxation in the learned potential PET-OMat", "start_angstrom": {"symbols": ["Na", "Ag", "Ag", "Ag", "Ag", "Ag", "Ag", "Ag", "Ag", "Ag", "Ag", "Ag", "Ag", "Ag", "Ag", "Ag", "Ag", "Ag", "Ag", "Ag", "Ag", "Ag", "Ag", "Ag", "Ag", "Ag", "Ag", "Ag", "Ag", "Ag", "Ag", "Ag", "Ag", "Ag", "Ag", "Ag", "Ag", "Ag", "Ag", "Ag", "Ag", "Ag", "Ag", "Ag", "Ag", "Ag", "Ag", "Ag", "Ag", "Ag", "Ag", "Ag", "Ag", "Ag", "Ag", "Ag", "Ag", "Ag", "Ag", "Ag", "Ag", "Ag", "Ag", "Ag", "Ag", "Ag", "Ag", "Ag", "Ag", "Ag", "Ag", "Ag", "Ag", "Ag", "Ag", "Ag", "Ag", "Ag", "Ag", "Ag", "Ag", "Ag", "Ag", "Ag", "Ag", "Ag", "Ag", "Ag", "Ag", "Ag", "Ag", "Ag", "Ag", "Ag", "Ag", "Ag", "Ag", "Ag", "Ag", "Ag", "Ag", "Ag", "Ag", "Ag", "Ag", "Ag", "Ag", "Ag"], "cell": [[12.3144, 0.0, 0.0], [0.0, 12.3144, 0.0], [0.0, 0.0, 12.3144]], "positions": [[0.001141, 0.002503, 0.005775], [0.001141, 2.08144, 2.084711], [2.080078, 0.002503, 2.084711], [2.080078, 2.08144, 0.005775], [0.001141, 0.002503, 4.093902], [0.001141, 2.050707, 6.162975], [2.049345, 0.002503, 6.162975], [2.056068, 2.05743, 4.11499], [0.001141, 0.002503, 8.232048], [0.001141, 2.08144, 10.241239], [2.080078, 0.002503, 10.241239], [2.056068, 2.05743, 8.21096], [0.001141, 4.09063, 0.005775], [0.001141, 6.159703, 2.053979], [2.056068, 4.111719, 2.060702], [2.049345, 6.159703, 0.005775], [0.001141, 4.121366, 4.124638], [0.001141, 6.159703, 6.162975], [2.056317, 4.107587, 6.162975], [2.056317, 6.159703, 4.110859], [0.001141, 4.121366, 8.201312], [0.001141, 6.159703, 10.271971], [2.056068, 4.111719, 10.265248], [2.056317, 6.159703, 8.215091], [0.001141, 8.228776, 0.005775], [0.001141, 10.237967, 2.084711], [2.056068, 8.207688, 2.060702], [2.080078, 10.237967, 0.005775], [0.001141, 8.19804, 4.124638], [0.001141, 10.268699, 6.162975], [2.056317, 8.211819, 6.162975], [2.056068, 10.261976, 4.11499], [0.001141, 8.19804, 8.201312], [0.001141, 10.237967, 10.241239], [2.056068, 8.207688, 10.265248], [2.056068, 10.261976, 8.21096], [4.089268, 0.002503, 0.005775], [4.110357, 2.05743, 2.060702], [6.158341, 0.002503, 2.053979], [6.158341, 2.050707, 0.005775], [4.120004, 0.002503, 4.124638], [4.106225, 2.057678, 6.162975], [6.158341, 0.002503, 6.162975], [6.158341, 2.057678, 4.110859], [4.120004, 0.002503, 8.201312], [4.110357, 2.05743, 10.265248], [6.158341, 0.002503, 10.271971], [6.158341, 2.057678, 8.215091], [4.120004, 4.121366, 0.005775], [4.106225, 6.159703, 2.06095], [6.158341, 4.107587, 2.06095], [6.158341, 6.159703, 0.005775], [4.10639, 4.107751, 4.111023], [4.106957, 6.159703, 6.162975], [6.158341, 4.108319, 6.162975], [6.158341, 6.159703, 4.111591], [4.10639, 4.107751, 8.214927], [4.106225, 6.159703, 10.265], [6.158341, 4.107587, 10.265], [6.158341, 6.159703, 8.214359], [4.120004, 8.19804, 0.005775], [4.110357, 10.261976, 2.060702], [6.158341, 8.211819, 2.06095], [6.158341, 10.268699, 0.005775], [4.10639, 8.211655, 4.111023], [4.106225, 10.261728, 6.162975], [6.158341, 8.211088, 6.162975], [6.158341, 10.261728, 4.110859], [4.10639, 8.211655, 8.214927], [4.110357, 10.261976, 10.265248], [6.158341, 8.211819, 10.265], [6.158341, 10.261728, 8.215091], [8.227415, 0.002503, 0.005775], [8.206326, 2.05743, 2.060702], [10.236605, 0.002503, 2.084711], [10.236605, 2.08144, 0.005775], [8.196678, 0.002503, 4.124638], [8.210457, 2.057678, 6.162975], [10.267338, 0.002503, 6.162975], [10.260614, 2.05743, 4.11499], [8.196678, 0.002503, 8.201312], [8.206326, 2.05743, 10.265248], [10.236605, 0.002503, 10.241239], [10.260614, 2.05743, 8.21096], [8.196678, 4.121366, 0.005775], [8.210457, 6.159703, 2.06095], [10.260614, 4.111719, 2.060702], [10.267338, 6.159703, 0.005775], [8.210293, 4.107751, 4.111023], [8.209726, 6.159703, 6.162975], [10.260366, 4.107587, 6.162975], [10.260366, 6.159703, 4.110859], [8.210293, 4.107751, 8.214927], [8.210457, 6.159703, 10.265], [10.260614, 4.111719, 10.265248], [10.260366, 6.159703, 8.215091], [8.196678, 8.19804, 0.005775], [8.206326, 10.261976, 2.060702], [10.260614, 8.207688, 2.060702], [10.236605, 10.237967, 0.005775], [8.210293, 8.211655, 4.111023], [8.210457, 10.261728, 6.162975], [10.260366, 8.211819, 6.162975], [10.260614, 10.261976, 4.11499], [8.210293, 8.211655, 8.214927], [8.206326, 10.261976, 10.265248], [10.260614, 8.207688, 10.265248], [10.260614, 10.261976, 8.21096]]}, "relaxed_by_dft_angstrom": {"symbols": ["Na", "Ag", "Ag", "Ag", "Ag", "Ag", "Ag", "Ag", "Ag", "Ag", "Ag", "Ag", "Ag", "Ag", "Ag", "Ag", "Ag", "Ag", "Ag", "Ag", "Ag", "Ag", "Ag", "Ag", "Ag", "Ag", "Ag", "Ag", "Ag", "Ag", "Ag", "Ag", "Ag", "Ag", "Ag", "Ag", "Ag", "Ag", "Ag", "Ag", "Ag", "Ag", "Ag", "Ag", "Ag", "Ag", "Ag", "Ag", "Ag", "Ag", "Ag", "Ag", "Ag", "Ag", "Ag", "Ag", "Ag", "Ag", "Ag", "Ag", "Ag", "Ag", "Ag", "Ag", "Ag", "Ag", "Ag", "Ag", "Ag", "Ag", "Ag", "Ag", "Ag", "Ag", "Ag", "Ag", "Ag", "Ag", "Ag", "Ag", "Ag", "Ag", "Ag", "Ag", "Ag", "Ag", "Ag", "Ag", "Ag", "Ag", "Ag", "Ag", "Ag", "Ag", "Ag", "Ag", "Ag", "Ag", "Ag", "Ag", "Ag", "Ag", "Ag", "Ag", "Ag", "Ag", "Ag", "Ag"], "cell": [[12.3144, 0.0, 0.0], [0.0, 12.3144, 0.0], [0.0, 0.0, 12.3144]], "positions": [[0.001141, 0.002503, 0.005775], [0.001141, 2.081439, 2.084711], [2.080078, 0.002503, 2.084711], [2.080078, 2.081439, 0.005775], [0.001141, 0.002503, 4.093902], [0.001141, 2.050707, 6.162975], [2.049345, 0.002503, 6.162975], [2.056068, 2.05743, 4.11499], [0.001141, 0.002503, 8.232048], [0.001141, 2.081439, 10.241239], [2.080078, 0.002503, 10.241239], [2.056068, 2.05743, 8.21096], [0.001141, 4.09063, 0.005775], [0.001141, 6.159703, 2.053979], [2.056068, 4.111718, 2.060702], [2.049345, 6.159703, 0.005775], [0.001141, 4.121366, 4.124638], [0.001141, 6.159703, 6.162975], [2.056316, 4.107587, 6.162975], [2.056316, 6.159703, 4.110859], [0.001141, 4.121366, 8.201312], [0.001141, 6.159703, 10.271971], [2.056068, 4.111718, 10.265248], [2.056316, 6.159703, 8.215091], [0.001141, 8.228776, 0.005775], [0.001141, 10.237967, 2.084711], [2.056068, 8.207688, 2.060702], [2.080078, 10.237967, 0.005775], [0.001141, 8.19804, 4.124638], [0.001141, 10.268699, 6.162975], [2.056316, 8.211819, 6.162975], [2.056068, 10.261976, 4.11499], [0.001141, 8.19804, 8.201312], [0.001141, 10.237967, 10.241239], [2.056068, 8.207688, 10.265248], [2.056068, 10.261976, 8.21096], [4.089268, 0.002503, 0.005775], [4.110357, 2.05743, 2.060702], [6.158341, 0.002503, 2.053979], [6.158341, 2.050707, 0.005775], [4.120004, 0.002503, 4.124638], [4.106225, 2.057678, 6.162975], [6.158341, 0.002503, 6.162975], [6.158341, 2.057678, 4.110859], [4.120004, 0.002503, 8.201312], [4.110357, 2.05743, 10.265248], [6.158341, 0.002503, 10.271971], [6.158341, 2.057678, 8.215091], [4.120004, 4.121366, 0.005775], [4.106225, 6.159703, 2.06095], [6.158341, 4.107587, 2.06095], [6.158341, 6.159703, 0.005775], [4.106389, 4.107751, 4.111023], [4.106957, 6.159703, 6.162975], [6.158341, 4.108319, 6.162975], [6.158341, 6.159703, 4.111591], [4.106389, 4.107751, 8.214927], [4.106225, 6.159703, 10.265], [6.158341, 4.107587, 10.265], [6.158341, 6.159703, 8.214359], [4.120004, 8.19804, 0.005775], [4.110357, 10.261976, 2.060702], [6.158341, 8.211819, 2.06095], [6.158341, 10.268699, 0.005775], [4.106389, 8.211655, 4.111023], [4.106225, 10.261728, 6.162975], [6.158341, 8.211087, 6.162975], [6.158341, 10.261728, 4.110859], [4.106389, 8.211655, 8.214927], [4.110357, 10.261976, 10.265248], [6.158341, 8.211819, 10.265], [6.158341, 10.261728, 8.215091], [8.227414, 0.002503, 0.005775], [8.206326, 2.05743, 2.060702], [10.236605, 0.002503, 2.084711], [10.236605, 2.081439, 0.005775], [8.196678, 0.002503, 4.124638], [8.210457, 2.057678, 6.162975], [10.267337, 0.002503, 6.162975], [10.260614, 2.05743, 4.11499], [8.196678, 0.002503, 8.201312], [8.206326, 2.05743, 10.265248], [10.236605, 0.002503, 10.241239], [10.260614, 2.05743, 8.21096], [8.196678, 4.121366, 0.005775], [8.210457, 6.159703, 2.06095], [10.260614, 4.111718, 2.060702], [10.267337, 6.159703, 0.005775], [8.210293, 4.107751, 4.111023], [8.209726, 6.159703, 6.162975], [10.260366, 4.107587, 6.162975], [10.260366, 6.159703, 4.110859], [8.210293, 4.107751, 8.214927], [8.210457, 6.159703, 10.265], [10.260614, 4.111718, 10.265248], [10.260366, 6.159703, 8.215091], [8.196678, 8.19804, 0.005775], [8.206326, 10.261976, 2.060702], [10.260614, 8.207688, 2.060702], [10.236605, 10.237967, 0.005775], [8.210293, 8.211655, 4.111023], [8.210457, 10.261728, 6.162975], [10.260366, 8.211819, 6.162975], [10.260614, 10.261976, 4.11499], [8.210293, 8.211655, 8.214927], [8.206326, 10.261976, 10.265248], [10.260614, 8.207688, 10.265248], [10.260614, 10.261976, 8.21096]]}}, {"cell": "clean Σ5(210) tilt boundary", "dft_version": "0.2.0", "k_mesh": [4, 4, 2], "energy_eV": -669141.2362920506, "stress_GPa": [[1.3057, 0.0132, -0.051], [0.0132, 1.2014, -0.0034], [-0.051, -0.0034, -0.1308]], "total_site_moment_bohr_magnetons": 0.0, "start_made_by": "relaxation in the learned potential PET-OMat", "start_angstrom": {"symbols": ["Ag", "Ag", "Ag", "Ag", "Ag", "Ag", "Ag", "Ag", "Ag", "Ag", "Ag", "Ag", "Ag", "Ag", "Ag", "Ag", "Ag", "Ag", "Ag", "Ag", "Ag", "Ag", "Ag", "Ag", "Ag", "Ag", "Ag", "Ag", "Ag", "Ag", "Ag", "Ag", "Ag", "Ag", "Ag", "Ag", "Ag", "Ag", "Ag", "Ag", "Ag", "Ag", "Ag", "Ag", "Ag", "Ag", "Ag", "Ag", "Ag", "Ag", "Ag", "Ag", "Ag", "Ag", "Ag", "Ag", "Ag", "Ag", "Ag", "Ag", "Ag", "Ag", "Ag", "Ag", "Ag", "Ag", "Ag", "Ag", "Ag", "Ag", "Ag", "Ag", "Ag", "Ag", "Ag", "Ag", "Ag", "Ag", "Ag", "Ag", "Ag", "Ag", "Ag", "Ag", "Ag", "Ag", "Ag", "Ag"], "cell": [[8.2096, 0.0, 0.0], [0.0, 9.178612, 0.0], [-2.086607, -0.99435, 21.018016]], "positions": [[4.089024, 8.256293, 16.627989], [6.142003, 0.903099, 17.234686], [4.088238, 2.681106, 18.264628], [4.086568, -0.025591, 19.234458], [6.138613, 1.785437, 20.091038], [6.138216, -0.969937, 21.029287], [2.067226, 1.858345, 0.949521], [4.119271, 3.669373, 1.806101], [4.117601, 0.962676, 2.775931], [2.063837, 2.740683, 3.805873], [2.064415, -0.023205, 4.41257], [4.09485, 1.889257, 15.314004], [6.152598, 3.696164, 14.006377], [2.047159, 0.931087, 13.394127], [4.10083, 2.707846, 12.372194], [4.102263, 0.012988, 11.399989], [2.05052, 1.821891, 10.520279], [4.103576, 3.630794, 9.64057], [4.10501, 0.935936, 8.668365], [6.158681, 2.712695, 7.646432], [2.053241, -0.052382, 7.034182], [4.11099, 1.754525, 5.726555], [6.141424, 3.666987, 16.627989], [-0.015197, 5.492405, 17.234686], [6.140638, 7.270412, 18.264628], [6.138968, 4.563715, 19.234458], [-0.018587, 6.374743, 20.091038], [-0.018984, 3.619369, 21.029287], [4.119626, 6.447651, 0.949521], [6.171671, 8.258678, 1.806101], [6.170001, 5.551982, 2.775931], [4.116237, 7.329989, 3.805873], [4.116815, 4.566101, 4.41257], [6.14725, 6.478562, 15.314004], [-0.004602, 8.28547, 14.006377], [4.099559, 5.520393, 13.394127], [6.15323, 7.297152, 12.372194], [6.154663, 4.602294, 11.399989], [4.10292, 6.411197, 10.520279], [6.155976, 8.2201, 9.64057], [6.15741, 5.525242, 8.668365], [0.001481, 7.302001, 7.646432], [4.105641, 4.536924, 7.034182], [6.16339, 6.343831, 5.726555], [-0.015776, 8.256293, 16.627989], [2.037203, 0.903099, 17.234686], [-0.016562, 2.681106, 18.264628], [-0.018232, -0.025591, 19.234458], [2.033813, 1.785437, 20.091038], [2.033416, -0.969937, 21.029287], [6.172026, 1.858345, 0.949521], [0.014471, 3.669373, 1.806101], [0.012801, 0.962676, 2.775931], [6.168637, 2.740683, 3.805873], [6.169215, -0.023205, 4.41257], [-0.00995, 1.889257, 15.314004], [2.047798, 3.696164, 14.006377], [6.151959, 0.931087, 13.394127], [-0.00397, 2.707846, 12.372194], [-0.002537, 0.012988, 11.399989], [6.15532, 1.821891, 10.520279], [-0.001224, 3.630794, 9.64057], [0.00021, 0.935936, 8.668365], [2.053881, 2.712695, 7.646432], [6.158041, -0.052382, 7.034182], [0.00619, 1.754525, 5.726555], [2.036624, 3.666987, 16.627989], [4.089603, 5.492405, 17.234686], [2.035838, 7.270412, 18.264628], [2.034168, 4.563715, 19.234458], [4.086213, 6.374743, 20.091038], [4.085816, 3.619369, 21.029287], [0.014826, 6.447651, 0.949521], [2.066871, 8.258678, 1.806101], [2.065201, 5.551982, 2.775931], [0.011437, 7.329989, 3.805873], [0.012015, 4.566101, 4.41257], [2.04245, 6.478562, 15.314004], [4.100198, 8.28547, 14.006377], [-0.005241, 5.520393, 13.394127], [2.04843, 7.297152, 12.372194], [2.049863, 4.602294, 11.399989], [-0.00188, 6.411197, 10.520279], [2.051176, 8.2201, 9.64057], [2.05261, 5.525242, 8.668365], [4.106281, 7.302001, 7.646432], [0.000841, 4.536924, 7.034182], [2.05859, 6.343831, 5.726555]]}, "relaxed_by_dft_angstrom": {"symbols": ["Ag", "Ag", "Ag", "Ag", "Ag", "Ag", "Ag", "Ag", "Ag", "Ag", "Ag", "Ag", "Ag", "Ag", "Ag", "Ag", "Ag", "Ag", "Ag", "Ag", "Ag", "Ag", "Ag", "Ag", "Ag", "Ag", "Ag", "Ag", "Ag", "Ag", "Ag", "Ag", "Ag", "Ag", "Ag", "Ag", "Ag", "Ag", "Ag", "Ag", "Ag", "Ag", "Ag", "Ag", "Ag", "Ag", "Ag", "Ag", "Ag", "Ag", "Ag", "Ag", "Ag", "Ag", "Ag", "Ag", "Ag", "Ag", "Ag", "Ag", "Ag", "Ag", "Ag", "Ag", "Ag", "Ag", "Ag", "Ag", "Ag", "Ag", "Ag", "Ag", "Ag", "Ag", "Ag", "Ag", "Ag", "Ag", "Ag", "Ag", "Ag", "Ag", "Ag", "Ag", "Ag", "Ag", "Ag", "Ag"], "cell": [[8.2096, 0.0, 0.0], [0.0, 9.178612, 0.0], [-2.086607, -0.99435, 21.018016]], "positions": [[4.089024, 8.256293, 16.627989], [6.142003, 0.903099, 17.234686], [4.088238, 2.681106, 18.264628], [4.086568, -0.025591, 19.234458], [6.138613, 1.785437, 20.091038], [6.138216, -0.969937, 21.029287], [2.067226, 1.858345, 0.949521], [4.119271, 3.669373, 1.806101], [4.117601, 0.962676, 2.775931], [2.063837, 2.740683, 3.805873], [2.064415, -0.023205, 4.41257], [4.09485, 1.889257, 15.314004], [6.152598, 3.696164, 14.006377], [2.047159, 0.931087, 13.394127], [4.10083, 2.707846, 12.372194], [4.102263, 0.012988, 11.399989], [2.05052, 1.821891, 10.520279], [4.103576, 3.630794, 9.64057], [4.10501, 0.935936, 8.668365], [6.158681, 2.712695, 7.646432], [2.053241, -0.052382, 7.034182], [4.11099, 1.754525, 5.726555], [6.141424, 3.666987, 16.627989], [-0.015197, 5.492405, 17.234686], [6.140638, 7.270412, 18.264628], [6.138968, 4.563715, 19.234458], [-0.018587, 6.374743, 20.091038], [-0.018984, 3.619369, 21.029287], [4.119626, 6.447651, 0.949521], [6.171671, 8.258679, 1.806101], [6.170001, 5.551982, 2.775931], [4.116237, 7.329989, 3.805873], [4.116815, 4.566101, 4.41257], [6.14725, 6.478563, 15.314004], [-0.004602, 8.28547, 14.006377], [4.099559, 5.520393, 13.394127], [6.15323, 7.297152, 12.372194], [6.154663, 4.602294, 11.399989], [4.10292, 6.411197, 10.520279], [6.155976, 8.2201, 9.64057], [6.15741, 5.525242, 8.668365], [0.001481, 7.302001, 7.646432], [4.105641, 4.536924, 7.034182], [6.16339, 6.343831, 5.726555], [-0.015776, 8.256293, 16.627989], [2.037203, 0.903099, 17.234686], [-0.016562, 2.681106, 18.264628], [-0.018232, -0.025591, 19.234458], [2.033813, 1.785437, 20.091038], [2.033416, -0.969937, 21.029287], [6.172026, 1.858345, 0.949521], [0.014471, 3.669373, 1.806101], [0.012801, 0.962676, 2.775931], [6.168637, 2.740683, 3.805873], [6.169215, -0.023205, 4.41257], [-0.00995, 1.889257, 15.314004], [2.047798, 3.696164, 14.006377], [6.151959, 0.931087, 13.394127], [-0.00397, 2.707846, 12.372194], [-0.002537, 0.012988, 11.399989], [6.15532, 1.821891, 10.520279], [-0.001224, 3.630794, 9.64057], [0.00021, 0.935936, 8.668365], [2.053881, 2.712695, 7.646432], [6.158041, -0.052382, 7.034182], [0.00619, 1.754525, 5.726555], [2.036624, 3.666987, 16.627989], [4.089603, 5.492405, 17.234686], [2.035838, 7.270412, 18.264628], [2.034168, 4.563715, 19.234458], [4.086213, 6.374743, 20.091038], [4.085816, 3.619369, 21.029287], [0.014826, 6.447651, 0.949521], [2.066871, 8.258679, 1.806101], [2.065201, 5.551982, 2.775931], [0.011437, 7.329989, 3.805873], [0.012015, 4.566101, 4.41257], [2.04245, 6.478563, 15.314004], [4.100198, 8.28547, 14.006377], [-0.005241, 5.520393, 13.394127], [2.04843, 7.297152, 12.372194], [2.049863, 4.602294, 11.399989], [-0.00188, 6.411197, 10.520279], [2.051176, 8.2201, 9.64057], [2.05261, 5.525242, 8.668365], [4.106281, 7.302001, 7.646432], [0.000841, 4.536924, 7.034182], [2.05859, 6.343831, 5.726555]]}}, {"cell": "Σ5(210) tilt boundary with one Na", "site": "in place of one Ag, 0.5 Å from site 2, 15 neighbours at 2.85–3.61 Å and the next at 4.12", "energy_from_the_grain_eV": -0.373, "k_mesh": [4, 4, 2], "energy_eV": -663026.1892056003, "stress_GPa": [[0.9265, 0.0143, -0.0467], [0.0143, 0.7173, 0.23], [-0.0467, 0.23, -0.17]], "total_site_moment_bohr_magnetons": 0.0, "start_made_by": "relaxation in the learned potential PET-OMat", "start_angstrom": {"symbols": ["Ag", "Ag", "Ag", "Ag", "Ag", "Ag", "Ag", "Ag", "Ag", "Na", "Ag", "Ag", "Ag", "Ag", "Ag", "Ag", "Ag", "Ag", "Ag", "Ag", "Ag", "Ag", "Ag", "Ag", "Ag", "Ag", "Ag", "Ag", "Ag", "Ag", "Ag", "Ag", "Ag", "Ag", "Ag", "Ag", "Ag", "Ag", "Ag", "Ag", "Ag", "Ag", "Ag", "Ag", "Ag", "Ag", "Ag", "Ag", "Ag", "Ag", "Ag", "Ag", "Ag", "Ag", "Ag", "Ag", "Ag", "Ag", "Ag", "Ag", "Ag", "Ag", "Ag", "Ag", "Ag", "Ag", "Ag", "Ag", "Ag", "Ag", "Ag", "Ag", "Ag", "Ag", "Ag", "Ag", "Ag", "Ag", "Ag", "Ag", "Ag", "Ag", "Ag", "Ag", "Ag", "Ag", "Ag", "Ag"], "cell": [[8.2096, 0.0, 0.0], [0.0, 9.178612, 0.0], [-2.086607, -0.99435, 21.018016]], "positions": [[4.08758, 8.361219, 16.63495], [6.142832, 1.006484, 17.252497], [4.087444, 2.787221, 18.248846], [4.086503, 0.102301, 19.242568], [6.141116, 1.920642, 20.097208], [6.140837, -0.81401, 21.025902], [2.065948, 2.025407, 0.975165], [4.129586, 3.824675, 1.81349], [4.119559, 1.121638, 2.791119], [2.063897, 3.015934, 4.263218], [2.063472, 0.112164, 4.422518], [4.096319, 1.880188, 15.315014], [6.152729, 3.57321, 13.99105], [2.048021, 0.800009, 13.423004], [4.102133, 2.574124, 12.365027], [4.101657, -0.140744, 11.416987], [2.051451, 1.665238, 10.542015], [4.100016, 3.476626, 9.616835], [4.09941, 0.751653, 8.706209], [6.15872, 2.551037, 7.715767], [2.053055, -0.238821, 7.03069], [4.190222, 1.547979, 5.838523], [6.138437, 3.763396, 16.607169], [-0.016427, 5.594865, 17.234717], [6.140005, 7.387231, 18.265105], [6.15023, 4.684633, 19.207802], [-0.018382, 6.512572, 20.078302], [-0.019472, 3.749702, 21.029789], [4.094131, 6.59776, 0.912391], [6.170658, 8.426852, 1.769088], [6.169716, 5.748783, 2.642669], [4.099869, 7.5237, 3.75522], [4.262463, 4.849486, 4.379985], [6.144659, 6.469175, 15.320262], [-0.00592, 8.155889, 14.015128], [4.098846, 5.390438, 13.411585], [6.153563, 7.150685, 12.38287], [6.155475, 4.456824, 11.380116], [4.102189, 6.247672, 10.524024], [6.156236, 8.042781, 9.662107], [6.157217, 5.351682, 8.631691], [0.016562, 7.113009, 7.677761], [4.090502, 4.324992, 6.963965], [6.164803, 6.422869, 5.760226], [-0.017301, 8.358024, 16.628512], [2.034159, 1.006932, 17.251052], [-0.01715, 2.795121, 18.255279], [-0.0182, 0.103399, 19.231545], [2.030989, 1.920344, 20.096942], [2.029717, -0.813842, 21.026232], [6.170881, 2.019751, 0.965531], [0.002379, 3.825298, 1.813211], [0.009714, 1.122032, 2.791066], [6.168283, 2.8505, 3.887065], [6.168439, 0.062169, 4.419571], [-0.010489, 1.881574, 15.315084], [2.048864, 3.568711, 13.994125], [6.152655, 0.802366, 13.420149], [-0.003442, 2.574259, 12.364986], [-6.9e-05, -0.140434, 11.414631], [6.155908, 1.664076, 10.540787], [0.004275, 3.47733, 9.617538], [0.006555, 0.752592, 8.705655], [2.053962, 2.51502, 7.667101], [6.159187, -0.232411, 7.068661], [-0.074066, 1.549705, 5.839232], [2.036421, 3.764721, 16.609006], [4.088643, 5.594658, 17.246058], [2.035145, 7.387623, 18.265121], [2.023174, 4.684601, 19.207758], [4.086299, 6.505993, 20.08063], [4.085273, 3.759242, 20.972782], [0.039086, 6.597929, 0.912284], [2.066, 8.445351, 1.7907], [2.065372, 5.712575, 2.772424], [0.027604, 7.523438, 3.754091], [-0.135147, 4.849366, 4.379404], [2.04508, 6.471309, 15.321187], [4.101944, 8.156032, 14.019589], [-0.002845, 5.390434, 13.415025], [2.049739, 7.155621, 12.381968], [2.050745, 4.457116, 11.385677], [0.00098, 6.248016, 10.525165], [2.052537, 8.046238, 9.647659], [2.053003, 5.341072, 8.638924], [4.091828, 7.113476, 7.67514], [0.015155, 4.325086, 6.964222], [2.059098, 6.259712, 5.7105]]}, "relaxed_by_dft_angstrom": {"symbols": ["Ag", "Ag", "Ag", "Ag", "Ag", "Ag", "Ag", "Ag", "Ag", "Na", "Ag", "Ag", "Ag", "Ag", "Ag", "Ag", "Ag", "Ag", "Ag", "Ag", "Ag", "Ag", "Ag", "Ag", "Ag", "Ag", "Ag", "Ag", "Ag", "Ag", "Ag", "Ag", "Ag", "Ag", "Ag", "Ag", "Ag", "Ag", "Ag", "Ag", "Ag", "Ag", "Ag", "Ag", "Ag", "Ag", "Ag", "Ag", "Ag", "Ag", "Ag", "Ag", "Ag", "Ag", "Ag", "Ag", "Ag", "Ag", "Ag", "Ag", "Ag", "Ag", "Ag", "Ag", "Ag", "Ag", "Ag", "Ag", "Ag", "Ag", "Ag", "Ag", "Ag", "Ag", "Ag", "Ag", "Ag", "Ag", "Ag", "Ag", "Ag", "Ag", "Ag", "Ag", "Ag", "Ag", "Ag", "Ag"], "cell": [[8.2096, 0.0, 0.0], [0.0, 9.178612, 0.0], [-2.086607, -0.99435, 21.018016]], "positions": [[4.086909, 8.36238, 16.625423], [6.141535, 1.005529, 17.246071], [4.088086, 2.790926, 18.246937], [4.086207, 0.100935, 19.240243], [6.141269, 1.919575, 20.093889], [6.141088, -0.815708, 21.02601], [2.066568, 2.02318, 0.976918], [4.125822, 3.824486, 1.815107], [4.121726, 1.134489, 2.791541], [2.06194, 3.030221, 4.279345], [2.063887, 0.142532, 4.415761], [4.095863, 1.866995, 15.316028], [6.15369, 3.557958, 13.991893], [2.048875, 0.783951, 13.436062], [4.101648, 2.565442, 12.366231], [4.099663, -0.142781, 11.414862], [2.050998, 1.663469, 10.541635], [4.100629, 3.476772, 9.620732], [4.098045, 0.751001, 8.699937], [6.158536, 2.557466, 7.719864], [2.053488, -0.234484, 7.014109], [4.196069, 1.573832, 5.834631], [6.140278, 3.765829, 16.602573], [-0.016766, 5.594648, 17.229766], [6.138259, 7.387362, 18.257608], [6.14873, 4.683831, 19.211156], [-0.019644, 6.513547, 20.079078], [-0.019754, 3.748903, 21.033624], [4.094611, 6.599848, 0.918593], [6.170878, 8.427519, 1.77358], [6.169519, 5.752952, 2.649936], [4.09655, 7.534296, 3.773953], [4.256593, 4.851357, 4.37848], [6.144074, 6.455053, 15.318813], [-0.005203, 8.13858, 14.015863], [4.099653, 5.374612, 13.420497], [6.154264, 7.142775, 12.381171], [6.154988, 4.453747, 11.377777], [4.102091, 6.246429, 10.524149], [6.157008, 8.042786, 9.660809], [6.157485, 5.353612, 8.625821], [0.017734, 7.118066, 7.669285], [4.091624, 4.328091, 6.957407], [6.164741, 6.424188, 5.759529], [-0.016535, 8.362112, 16.622513], [2.034661, 1.006289, 17.247047], [-0.018635, 2.796817, 18.253179], [-0.018195, 0.103086, 19.232637], [2.03057, 1.92036, 20.093089], [2.029263, -0.815234, 21.025996], [6.171042, 2.020383, 0.963625], [0.006039, 3.824644, 1.815848], [0.007229, 1.134197, 2.79127], [6.169261, 2.866644, 3.895073], [6.168307, 0.073108, 4.417899], [-0.011983, 1.870601, 15.315906], [2.049013, 3.554002, 13.9965], [6.153373, 0.785317, 13.430037], [-0.00272, 2.565011, 12.365754], [0.000562, -0.143419, 11.413593], [6.156031, 1.66049, 10.540796], [0.004326, 3.477932, 9.621308], [0.007425, 0.752082, 8.700547], [2.053833, 2.52099, 7.667133], [6.159121, -0.227453, 7.059122], [-0.077362, 1.575123, 5.835961], [2.035082, 3.765616, 16.606173], [4.088727, 5.591862, 17.24046], [2.035681, 7.386667, 18.258508], [2.024208, 4.684307, 19.213057], [4.086302, 6.506286, 20.082061], [4.085441, 3.758412, 20.98145], [0.03804, 6.599315, 0.918051], [2.065922, 8.443231, 1.79587], [2.064509, 5.717372, 2.776728], [0.032597, 7.534729, 3.774583], [-0.12978, 4.852834, 4.378883], [2.045195, 6.457506, 15.318901], [4.102615, 8.138381, 14.017539], [-0.001509, 5.375063, 13.423209], [2.049306, 7.148563, 12.378721], [2.050078, 4.453319, 11.386003], [0.000167, 6.246622, 10.523929], [2.052501, 8.045804, 9.642187], [2.053025, 5.338412, 8.637105], [4.090698, 7.118368, 7.67009], [0.014467, 4.328015, 6.957664], [2.060104, 6.271329, 5.711139]]}}, {"cell": "Σ5(210) tilt boundary with one Na", "site": "in place of one Ag, 0.0 Å from site 3, 12 neighbours at 3.05–3.17 Å and the next at 3.99", "energy_from_the_grain_eV": -0.359, "k_mesh": [4, 4, 2], "energy_eV": -663026.1659987579, "stress_GPa": [[0.9456, 0.015, -0.0456], [0.015, 0.88, 0.004], [-0.0456, 0.004, -0.5707]], "total_site_moment_bohr_magnetons": 0.0, "start_made_by": "relaxation in the learned potential PET-OMat", "start_angstrom": {"symbols": ["Ag", "Ag", "Ag", "Ag", "Ag", "Ag", "Ag", "Ag", "Ag", "Ag", "Ag", "Ag", "Ag", "Ag", "Ag", "Ag", "Ag", "Ag", "Ag", "Ag", "Ag", "Ag", "Ag", "Ag", "Ag", "Ag", "Ag", "Ag", "Ag", "Ag", "Ag", "Ag", "Ag", "Ag", "Ag", "Ag", "Ag", "Ag", "Ag", "Ag", "Ag", "Ag", "Ag", "Ag", "Ag", "Ag", "Ag", "Ag", "Ag", "Ag", "Ag", "Ag", "Ag", "Ag", "Ag", "Na", "Ag", "Ag", "Ag", "Ag", "Ag", "Ag", "Ag", "Ag", "Ag", "Ag", "Ag", "Ag", "Ag", "Ag", "Ag", "Ag", "Ag", "Ag", "Ag", "Ag", "Ag", "Ag", "Ag", "Ag", "Ag", "Ag", "Ag", "Ag", "Ag", "Ag", "Ag", "Ag"], "cell": [[8.2096, 0.0, 0.0], [0.0, 9.178612, 0.0], [-2.086607, -0.99435, 21.018016]], "positions": [[4.087235, 8.275192, 16.633883], [6.118927, 0.893615, 17.350578], [4.087987, 2.678421, 18.331091], [4.086886, -0.046769, 19.281575], [6.142953, 1.792251, 20.136639], [6.146131, -0.969453, 21.047663], [2.066786, 1.862636, 0.969953], [4.118841, 3.677544, 1.828859], [4.116421, 0.971073, 2.787394], [2.063924, 2.753431, 3.822373], [2.064243, -0.010612, 4.417057], [4.094813, 1.845786, 15.319208], [6.074856, 3.70178, 13.998204], [2.066852, 0.919698, 13.290024], [4.101657, 2.697453, 12.320674], [4.102829, -0.00997, 11.35885], [2.046595, 1.827068, 10.481934], [4.103895, 3.635777, 9.625064], [4.104908, 0.941474, 8.6532], [6.159545, 2.72111, 7.627326], [2.053687, -0.047656, 7.033036], [4.111377, 1.759042, 5.726082], [6.061545, 3.676088, 16.647009], [-0.016749, 5.438653, 17.225394], [6.144388, 7.26763, 18.282124], [6.141877, 4.567872, 19.256604], [-0.0185, 6.377384, 20.100882], [-0.019337, 3.634393, 21.070641], [4.118129, 6.455676, 0.96998], [6.170744, 8.266265, 1.817276], [6.169119, 5.566603, 2.791389], [4.116595, 7.343308, 3.823851], [4.118615, 4.578812, 4.422014], [6.139021, 6.464386, 15.318293], [-0.003721, 8.232501, 13.997108], [4.100092, 5.564516, 13.357495], [6.158233, 7.290544, 12.363514], [6.15689, 4.602115, 11.391347], [4.103807, 6.40719, 10.50449], [6.169474, 8.218016, 9.631617], [6.160467, 5.529581, 8.663679], [0.001088, 7.308463, 7.639737], [4.104537, 4.548616, 7.035811], [6.161928, 6.352881, 5.731286], [-0.016139, 8.207167, 16.643167], [2.05718, 0.894398, 17.351563], [-0.016958, 2.714464, 18.309744], [-0.017866, -0.016534, 19.240734], [2.029661, 1.792434, 20.136719], [2.025064, -0.968978, 21.047994], [6.171091, 1.862355, 0.97511], [0.013887, 3.677045, 1.826823], [0.013555, 0.971378, 2.787012], [6.167996, 2.75213, 3.820821], [6.169175, -0.011144, 4.416154], [-0.009408, 1.91909, 15.322882], [2.126494, 3.700693, 14.000194], [6.134159, 0.919887, 13.289405], [-0.002874, 2.73696, 12.341273], [-0.002085, 0.021414, 11.402615], [6.160396, 1.827231, 10.482287], [-0.000314, 3.640025, 9.615547], [0.000108, 0.939123, 8.6563], [2.052412, 2.720741, 7.62655], [6.156783, -0.047839, 7.03278], [0.005911, 1.75919, 5.724897], [2.115346, 3.677286, 16.64904], [4.08899, 5.541292, 17.283746], [2.031298, 7.267141, 18.282781], [2.031176, 4.56752, 19.256705], [4.086522, 6.371167, 20.115821], [4.085147, 3.628964, 21.059792], [0.01531, 6.455354, 0.970551], [2.06633, 8.263476, 1.8194], [2.066445, 5.56758, 2.798703], [0.010809, 7.343619, 3.822041], [0.010157, 4.578987, 4.415195], [2.050185, 6.463577, 15.318468], [4.101362, 8.301587, 14.005159], [-0.004646, 5.462895, 13.417991], [2.045644, 7.290649, 12.363223], [2.048954, 4.601904, 11.391779], [-0.001129, 6.408483, 10.525022], [2.038405, 8.217796, 9.631688], [2.04905, 5.530044, 8.663654], [4.105678, 7.309019, 7.647363], [0.000126, 4.549004, 7.026282], [2.059247, 6.352332, 5.732671]]}, "relaxed_by_dft_angstrom": {"symbols": ["Ag", "Ag", "Ag", "Ag", "Ag", "Ag", "Ag", "Ag", "Ag", "Ag", "Ag", "Ag", "Ag", "Ag", "Ag", "Ag", "Ag", "Ag", "Ag", "Ag", "Ag", "Ag", "Ag", "Ag", "Ag", "Ag", "Ag", "Ag", "Ag", "Ag", "Ag", "Ag", "Ag", "Ag", "Ag", "Ag", "Ag", "Ag", "Ag", "Ag", "Ag", "Ag", "Ag", "Ag", "Ag", "Ag", "Ag", "Ag", "Ag", "Ag", "Ag", "Ag", "Ag", "Ag", "Ag", "Na", "Ag", "Ag", "Ag", "Ag", "Ag", "Ag", "Ag", "Ag", "Ag", "Ag", "Ag", "Ag", "Ag", "Ag", "Ag", "Ag", "Ag", "Ag", "Ag", "Ag", "Ag", "Ag", "Ag", "Ag", "Ag", "Ag", "Ag", "Ag", "Ag", "Ag", "Ag", "Ag"], "cell": [[8.2096, 0.0, 0.0], [0.0, 9.178612, 0.0], [-2.086607, -0.99435, 21.018016]], "positions": [[4.086951, 8.265621, 16.632268], [6.120004, 0.8842, 17.336242], [4.087867, 2.671931, 18.326017], [4.086632, -0.047335, 19.278625], [6.143189, 1.791874, 20.132473], [6.147025, -0.96891, 21.04538], [2.067296, 1.86289, 0.970918], [4.118275, 3.679813, 1.828894], [4.117, 0.975324, 2.789948], [2.065295, 2.763122, 3.829725], [2.064474, -0.003303, 4.418982], [4.093353, 1.831652, 15.320328], [6.077703, 3.689307, 14.003847], [2.066839, 0.912592, 13.298512], [4.101465, 2.696098, 12.321755], [4.102183, -0.009673, 11.360076], [2.047536, 1.828166, 10.480994], [4.103515, 3.639372, 9.626775], [4.10462, 0.94405, 8.652546], [6.158232, 2.728254, 7.621079], [2.053048, -0.043037, 7.030155], [4.111715, 1.776159, 5.725304], [6.067977, 3.663751, 16.646225], [-0.016579, 5.429065, 17.208539], [6.144038, 7.260828, 18.276367], [6.141583, 4.564415, 19.256143], [-0.018705, 6.375685, 20.094177], [-0.019407, 3.633988, 21.067518], [4.118501, 6.457009, 0.971377], [6.171436, 8.269467, 1.815165], [6.169087, 5.572286, 2.795411], [4.118174, 7.354739, 3.830438], [4.118313, 4.588143, 4.423825], [6.139428, 6.453972, 15.319242], [-0.003341, 8.231735, 14.002235], [4.100606, 5.553385, 13.36836], [6.158851, 7.287292, 12.366505], [6.157038, 4.600518, 11.392316], [4.103543, 6.407627, 10.509096], [6.17053, 8.218826, 9.63598], [6.160364, 5.531381, 8.663643], [0.000357, 7.314192, 7.636208], [4.104625, 4.556573, 7.03189], [6.161052, 6.369201, 5.7305], [-0.016879, 8.205331, 16.639404], [2.055456, 0.884502, 17.3384], [-0.017957, 2.706284, 18.302351], [-0.018309, -0.017409, 19.237907], [2.028547, 1.793007, 20.132691], [2.023751, -0.96911, 21.044971], [6.171004, 1.864413, 0.974204], [0.014497, 3.679195, 1.825837], [0.013849, 0.977267, 2.790093], [6.168857, 2.7634, 3.828821], [6.169991, -0.003168, 4.418443], [-0.009588, 1.909031, 15.322889], [2.124123, 3.688516, 14.00557], [6.136167, 0.913135, 13.299268], [-0.002695, 2.731977, 12.345577], [-0.002463, 0.023634, 11.403854], [6.159173, 1.828565, 10.482019], [-0.00024, 3.640999, 9.618936], [-0.000605, 0.941803, 8.655577], [2.052521, 2.728305, 7.620277], [6.155993, -0.042873, 7.029783], [0.006993, 1.773127, 5.725907], [2.109936, 3.663999, 16.647465], [4.088894, 5.526419, 17.267635], [2.030433, 7.260248, 18.277072], [2.031103, 4.565088, 19.256814], [4.085947, 6.371379, 20.108915], [4.085399, 3.629679, 21.059134], [0.014903, 6.456341, 0.971696], [2.066061, 8.264719, 1.818149], [2.066225, 5.572724, 2.801945], [0.011279, 7.353452, 3.832003], [0.011418, 4.58764, 4.418324], [2.048914, 6.453511, 15.319327], [4.10281, 8.293296, 14.008999], [-0.003586, 5.453959, 13.433476], [2.045311, 7.288119, 12.367481], [2.047726, 4.600441, 11.393401], [-0.001888, 6.407137, 10.530054], [2.037525, 8.218418, 9.635475], [2.04849, 5.531646, 8.664432], [4.10514, 7.316872, 7.647454], [-0.000114, 4.554368, 7.0242], [2.062423, 6.369663, 5.731616]]}}, {"cell": "Σ5(210) tilt boundary with one Na", "site": "in place of one Ag, 0.3 Å from site 1, with like sites only 2.62 Å apart, 10 neighbours at 2.60–3.21 Å and the next at 3.84", "energy_from_the_grain_eV": -0.074, "k_mesh": [4, 4, 2], "energy_eV": -663025.8889260332, "stress_GPa": [[1.1134, 0.0136, -0.0417], [0.0136, 0.8062, 0.1576], [-0.0417, 0.1576, -0.2462]], "total_site_moment_bohr_magnetons": 0.0, "start_made_by": "relaxation in the learned potential PET-OMat", "start_angstrom": {"symbols": ["Ag", "Ag", "Ag", "Ag", "Ag", "Ag", "Ag", "Ag", "Ag", "Ag", "Ag", "Ag", "Ag", "Ag", "Ag", "Ag", "Ag", "Ag", "Ag", "Ag", "Ag", "Ag", "Ag", "Ag", "Ag", "Ag", "Ag", "Ag", "Ag", "Ag", "Ag", "Ag", "Ag", "Ag", "Ag", "Ag", "Ag", "Ag", "Ag", "Ag", "Ag", "Ag", "Ag", "Ag", "Ag", "Ag", "Ag", "Ag", "Ag", "Ag", "Ag", "Ag", "Ag", "Ag", "Ag", "Ag", "Ag", "Ag", "Ag", "Ag", "Ag", "Ag", "Ag", "Ag", "Ag", "Ag", "Ag", "Ag", "Ag", "Ag", "Ag", "Ag", "Ag", "Ag", "Ag", "Ag", "Ag", "Ag", "Na", "Ag", "Ag", "Ag", "Ag", "Ag", "Ag", "Ag", "Ag", "Ag"], "cell": [[8.2096, 0.0, 0.0], [0.0, 9.178612, 0.0], [-2.086607, -0.99435, 21.018016]], "positions": [[4.088809, 7.991585, 16.750735], [6.067841, 0.781119, 17.165306], [4.087906, 2.582992, 18.261985], [4.086461, -0.107973, 19.263915], [6.136842, 1.684398, 20.091617], [6.134591, -1.057543, 21.055782], [2.066701, 1.775694, 0.957382], [4.119456, 3.594007, 1.811563], [4.117644, 0.897868, 2.788571], [2.063521, 2.682943, 3.798596], [2.064672, -0.076146, 4.428698], [4.093629, 2.171763, 15.288634], [6.177398, 3.821576, 14.012756], [1.983265, 1.096009, 13.315088], [4.100509, 2.803625, 12.378693], [4.102681, 0.114513, 11.416319], [2.056351, 1.934903, 10.494661], [4.103164, 3.738082, 9.638298], [4.104354, 1.03726, 8.655806], [6.161564, 2.805382, 7.625259], [2.048874, 0.033367, 7.045233], [4.110238, 1.769644, 5.72294], [6.209406, 3.55654, 16.640221], [-0.015713, 5.399359, 17.305227], [6.177855, 7.165638, 18.312699], [6.14015, 4.454259, 19.251373], [-0.017767, 6.27312, 20.139331], [-0.018773, 3.519385, 21.037078], [4.123478, 6.362797, 0.959615], [6.171139, 8.183722, 1.822068], [6.170833, 5.484107, 2.780214], [4.115909, 7.272488, 3.803854], [4.116001, 4.510683, 4.414174], [6.199586, 6.414833, 15.366047], [-0.003544, 8.387896, 14.0165], [4.100498, 5.629852, 13.411388], [6.141181, 7.412285, 12.387853], [6.140502, 4.722657, 11.398128], [4.103508, 6.526897, 10.541046], [6.148486, 8.322794, 9.649937], [6.148965, 5.623347, 8.664973], [7.2e-05, 7.392858, 7.644371], [4.104866, 4.624675, 7.030964], [6.162494, 6.360119, 5.725392], [-0.017631, 8.188128, 16.638917], [2.108992, 0.780072, 17.163446], [-0.016337, 2.525908, 18.28152], [-0.017869, -0.129895, 19.255336], [2.03609, 1.684565, 20.092178], [2.036696, -1.058231, 21.055955], [6.171131, 1.778925, 0.964355], [0.013735, 3.594208, 1.810568], [0.013261, 0.898405, 2.788797], [6.16889, 2.683501, 3.802616], [6.169539, -0.07805, 4.424213], [-0.011418, 1.861845, 15.316991], [2.023423, 3.823577, 14.013508], [6.21861, 1.096544, 13.310199], [-0.002636, 2.881541, 12.317433], [-0.001665, 0.117126, 11.395678], [6.14939, 1.935164, 10.494697], [-0.000739, 3.742583, 9.621599], [-0.000639, 1.030941, 8.671766], [2.049861, 2.805245, 7.624244], [6.160168, 0.034178, 7.042206], [0.006224, 1.767654, 5.725499], [1.968602, 3.555708, 16.640393], [4.088167, 5.299223, 17.231191], [1.998133, 7.166131, 18.311493], [2.034393, 4.454691, 19.251015], [4.086907, 6.280778, 20.094925], [4.085633, 3.526165, 21.034408], [0.010798, 6.363178, 0.959381], [2.066493, 8.186161, 1.830765], [2.066063, 5.484177, 2.777431], [0.01203, 7.272041, 3.802301], [0.013705, 4.509739, 4.411943], [1.987851, 6.417865, 15.365048], [4.105056, 8.532162, 14.183765], [-0.006155, 5.647229, 13.358274], [2.062599, 7.412562, 12.389566], [2.063996, 4.722946, 11.398454], [-0.000989, 6.516827, 10.500177], [2.058514, 8.321285, 9.651585], [2.059546, 5.623543, 8.664465], [4.105038, 7.39348, 7.637961], [0.000312, 4.635221, 7.027629], [2.058847, 6.360874, 5.72566]]}, "relaxed_by_dft_angstrom": {"symbols": ["Ag", "Ag", "Ag", "Ag", "Ag", "Ag", "Ag", "Ag", "Ag", "Ag", "Ag", "Ag", "Ag", "Ag", "Ag", "Ag", "Ag", "Ag", "Ag", "Ag", "Ag", "Ag", "Ag", "Ag", "Ag", "Ag", "Ag", "Ag", "Ag", "Ag", "Ag", "Ag", "Ag", "Ag", "Ag", "Ag", "Ag", "Ag", "Ag", "Ag", "Ag", "Ag", "Ag", "Ag", "Ag", "Ag", "Ag", "Ag", "Ag", "Ag", "Ag", "Ag", "Ag", "Ag", "Ag", "Ag", "Ag", "Ag", "Ag", "Ag", "Ag", "Ag", "Ag", "Ag", "Ag", "Ag", "Ag", "Ag", "Ag", "Ag", "Ag", "Ag", "Ag", "Ag", "Ag", "Ag", "Ag", "Ag", "Na", "Ag", "Ag", "Ag", "Ag", "Ag", "Ag", "Ag", "Ag", "Ag"], "cell": [[8.2096, 0.0, 0.0], [0.0, 9.178612, 0.0], [-2.086607, -0.99435, 21.018016]], "positions": [[4.087053, 7.994317, 16.727361], [6.073223, 0.766441, 17.152982], [4.087535, 2.575672, 18.255674], [4.085983, -0.112246, 19.252564], [6.135847, 1.683535, 20.08812], [6.133361, -1.057231, 21.048141], [2.066775, 1.775647, 0.958611], [4.118823, 3.594218, 1.811686], [4.117761, 0.898051, 2.792115], [2.064595, 2.686456, 3.807212], [2.065834, -0.076799, 4.433216], [4.092379, 2.137564, 15.28582], [6.175218, 3.815235, 14.02172], [1.992159, 1.086048, 13.32243], [4.101406, 2.803879, 12.383272], [4.102042, 0.113214, 11.42147], [2.055721, 1.935491, 10.496571], [4.103036, 3.741286, 9.642491], [4.105191, 1.043086, 8.659479], [6.161559, 2.818641, 7.617521], [2.0516, 0.045209, 7.045647], [4.110819, 1.782454, 5.724552], [6.204961, 3.544982, 16.641729], [-0.015972, 5.385883, 17.294464], [6.170944, 7.159076, 18.302683], [6.137341, 4.454732, 19.251253], [-0.018823, 6.274031, 20.131357], [-0.018918, 3.522049, 21.037281], [4.123075, 6.364493, 0.961859], [6.171581, 8.18431, 1.82154], [6.170218, 5.484565, 2.7865], [4.116557, 7.275931, 3.812266], [4.117575, 4.510179, 4.418977], [6.199077, 6.405721, 15.360011], [-0.002087, 8.385657, 14.021628], [4.101702, 5.630156, 13.418222], [6.137614, 7.41566, 12.396455], [6.141038, 4.721192, 11.400656], [4.103261, 6.529491, 10.541457], [6.150165, 8.326122, 9.653425], [6.149688, 5.630555, 8.667323], [-0.000104, 7.407702, 7.639591], [4.104553, 4.637357, 7.03064], [6.163272, 6.376638, 5.727325], [-0.017091, 8.169582, 16.63728], [2.102437, 0.76672, 17.149798], [-0.017134, 2.523155, 18.282334], [-0.01786, -0.131351, 19.2511], [2.036703, 1.683251, 20.088676], [2.037814, -1.057043, 21.048642], [6.172022, 1.776996, 0.963235], [0.014537, 3.59369, 1.81103], [0.013894, 0.89846, 2.792025], [6.170233, 2.686886, 3.808022], [6.170026, -0.077642, 4.428745], [-0.013476, 1.851134, 15.317122], [2.026867, 3.819275, 14.020987], [6.211031, 1.084206, 13.317842], [-0.002623, 2.87519, 12.326], [-0.002485, 0.116397, 11.395968], [6.150392, 1.935846, 10.496099], [-0.000597, 3.743831, 9.625398], [-0.001244, 1.038042, 8.670706], [2.049077, 2.817768, 7.617395], [6.158128, 0.045788, 7.041596], [0.007353, 1.7824, 5.726442], [1.971796, 3.544684, 16.640139], [4.08794, 5.295071, 17.210249], [2.003187, 7.159235, 18.304463], [2.035772, 4.454482, 19.251438], [4.086442, 6.280953, 20.092455], [4.085454, 3.524875, 21.03589], [0.010859, 6.364045, 0.961959], [2.066278, 8.188203, 1.827033], [2.066234, 5.485196, 2.784048], [0.012991, 7.275314, 3.809519], [0.01395, 4.509062, 4.417889], [1.986879, 6.410229, 15.358693], [4.104004, 8.523375, 14.182518], [-0.004937, 5.642152, 13.357224], [2.066772, 7.414818, 12.398262], [2.062629, 4.721607, 11.399444], [-0.002355, 6.517647, 10.503709], [2.057596, 8.325779, 9.656202], [2.059158, 5.630872, 8.668278], [4.105541, 7.405037, 7.633909], [0.00051, 4.651263, 7.028022], [2.058874, 6.378169, 5.72676]]}}, {"cell": "clean Σ9(221) tilt boundary", "dft_version": "0.2.0", "k_mesh": [4, 4, 2], "energy_eV": -729973.9654584253, "stress_GPa": [[0.9094, 0.0, -0.0], [0.0, -0.1898, 0.0012], [-0.0, 0.0012, -0.1653]], "total_site_moment_bohr_magnetons": 0.0, "start_made_by": "relaxation in the learned potential PET-OMat", "start_angstrom": {"symbols": ["Ag", "Ag", "Ag", "Ag", "Ag", "Ag", "Ag", "Ag", "Ag", "Ag", "Ag", "Ag", "Ag", "Ag", "Ag", "Ag", "Ag", "Ag", "Ag", "Ag", "Ag", "Ag", "Ag", "Ag", "Ag", "Ag", "Ag", "Ag", "Ag", "Ag", "Ag", "Ag", "Ag", "Ag", "Ag", "Ag", "Ag", "Ag", "Ag", "Ag", "Ag", "Ag", "Ag", "Ag", "Ag", "Ag", "Ag", "Ag", "Ag", "Ag", "Ag", "Ag", "Ag", "Ag", "Ag", "Ag", "Ag", "Ag", "Ag", "Ag", "Ag", "Ag", "Ag", "Ag", "Ag", "Ag", "Ag", "Ag", "Ag", "Ag", "Ag", "Ag", "Ag", "Ag", "Ag", "Ag", "Ag", "Ag", "Ag", "Ag", "Ag", "Ag", "Ag", "Ag", "Ag", "Ag", "Ag", "Ag", "Ag", "Ag", "Ag", "Ag", "Ag", "Ag", "Ag", "Ag"], "cell": [[8.707596, 0.0, -0.0], [-0.0, 8.707596, -0.0], [0.0, -0.87076, 22.539511]], "positions": [[0.721107, 5.164327, 16.982692], [2.172373, 0.85327, 18.207372], [0.721107, 3.188183, 18.85959], [2.172373, 5.669962, 19.395938], [0.721107, -0.659623, 20.12996], [2.172373, 1.745143, 20.911504], [0.721107, 4.210205, 21.51801], [2.172373, 6.636723, 22.15543], [0.721107, 1.18628, 0.41057], [2.172373, 3.612797, 1.04799], [0.721107, 6.07786, 1.654497], [2.172373, 8.482626, 2.43604], [0.721107, 2.153041, 3.170062], [2.172373, 4.634819, 3.706411], [0.721107, 6.969732, 4.358628], [2.172373, 2.658675, 5.583309], [2.172373, 7.520952, 16.382705], [0.721107, 1.277627, 15.784224], [2.172373, 3.648886, 15.05628], [0.721107, 6.07953, 14.312937], [2.172373, -0.187838, 13.683051], [0.721107, 2.218915, 13.018023], [2.172373, 4.634779, 12.289835], [0.721107, 7.057175, 11.613167], [2.172373, 0.765828, 10.952833], [0.721107, 3.188224, 10.276165], [2.172373, 5.604088, 9.547977], [0.721107, 8.010841, 8.882949], [2.172373, 1.743473, 8.253064], [0.721107, 4.174116, 7.50972], [2.172373, 6.545376, 6.781776], [0.721107, 0.302051, 6.183296], [3.623639, 5.164327, 16.982692], [5.074905, 0.85327, 18.207372], [3.623639, 3.188183, 18.85959], [5.074905, 5.669962, 19.395938], [3.623639, -0.659623, 20.12996], [5.074905, 1.745143, 20.911504], [3.623639, 4.210205, 21.51801], [5.074905, 6.636723, 22.15543], [3.623639, 1.18628, 0.41057], [5.074905, 3.612797, 1.04799], [3.623639, 6.07786, 1.654497], [5.074905, 8.482626, 2.43604], [3.623639, 2.153041, 3.170062], [5.074905, 4.634819, 3.706411], [3.623639, 6.969732, 4.358628], [5.074905, 2.658675, 5.583309], [5.074905, 7.520952, 16.382705], [3.623639, 1.277627, 15.784224], [5.074905, 3.648886, 15.05628], [3.623639, 6.07953, 14.312937], [5.074905, -0.187838, 13.683051], [3.623639, 2.218915, 13.018023], [5.074905, 4.634779, 12.289835], [3.623639, 7.057175, 11.613167], [5.074905, 0.765828, 10.952833], [3.623639, 3.188224, 10.276165], [5.074905, 5.604088, 9.547977], [3.623639, 8.010841, 8.882949], [5.074905, 1.743473, 8.253064], [3.623639, 4.174116, 7.50972], [5.074905, 6.545376, 6.781776], [3.623639, 0.302051, 6.183296], [6.526171, 5.164327, 16.982692], [7.977437, 0.85327, 18.207372], [6.526171, 3.188183, 18.85959], [7.977437, 5.669962, 19.395938], [6.526171, -0.659623, 20.12996], [7.977437, 1.745143, 20.911504], [6.526171, 4.210205, 21.51801], [7.977437, 6.636723, 22.15543], [6.526171, 1.18628, 0.41057], [7.977437, 3.612797, 1.04799], [6.526171, 6.07786, 1.654497], [7.977437, 8.482626, 2.43604], [6.526171, 2.153041, 3.170062], [7.977437, 4.634819, 3.706411], [6.526171, 6.969732, 4.358628], [7.977437, 2.658675, 5.583309], [7.977437, 7.520952, 16.382705], [6.526171, 1.277627, 15.784224], [7.977437, 3.648886, 15.05628], [6.526171, 6.07953, 14.312937], [7.977437, -0.187838, 13.683051], [6.526171, 2.218915, 13.018023], [7.977437, 4.634779, 12.289835], [6.526171, 7.057175, 11.613167], [7.977437, 0.765828, 10.952833], [6.526171, 3.188224, 10.276165], [7.977437, 5.604088, 9.547977], [6.526171, 8.010841, 8.882949], [7.977437, 1.743473, 8.253064], [6.526171, 4.174116, 7.50972], [7.977437, 6.545376, 6.781776], [6.526171, 0.302051, 6.183296]]}, "relaxed_by_dft_angstrom": {"symbols": ["Ag", "Ag", "Ag", "Ag", "Ag", "Ag", "Ag", "Ag", "Ag", "Ag", "Ag", "Ag", "Ag", "Ag", "Ag", "Ag", "Ag", "Ag", "Ag", "Ag", "Ag", "Ag", "Ag", "Ag", "Ag", "Ag", "Ag", "Ag", "Ag", "Ag", "Ag", "Ag", "Ag", "Ag", "Ag", "Ag", "Ag", "Ag", "Ag", "Ag", "Ag", "Ag", "Ag", "Ag", "Ag", "Ag", "Ag", "Ag", "Ag", "Ag", "Ag", "Ag", "Ag", "Ag", "Ag", "Ag", "Ag", "Ag", "Ag", "Ag", "Ag", "Ag", "Ag", "Ag", "Ag", "Ag", "Ag", "Ag", "Ag", "Ag", "Ag", "Ag", "Ag", "Ag", "Ag", "Ag", "Ag", "Ag", "Ag", "Ag", "Ag", "Ag", "Ag", "Ag", "Ag", "Ag", "Ag", "Ag", "Ag", "Ag", "Ag", "Ag", "Ag", "Ag", "Ag", "Ag"], "cell": [[8.707596, 0.0, 0.0], [0.0, 8.707596, 0.0], [0.0, -0.87076, 22.539511]], "positions": [[0.721107, 5.164327, 16.982692], [2.172373, 0.85327, 18.207372], [0.721107, 3.188183, 18.85959], [2.172373, 5.669962, 19.395938], [0.721107, -0.659623, 20.12996], [2.172373, 1.745143, 20.911504], [0.721107, 4.210205, 21.51801], [2.172373, 6.636723, 22.15543], [0.721107, 1.18628, 0.41057], [2.172373, 3.612797, 1.04799], [0.721107, 6.07786, 1.654497], [2.172373, 8.482626, 2.43604], [0.721107, 2.153041, 3.170062], [2.172373, 4.634819, 3.706411], [0.721107, 6.969732, 4.358628], [2.172373, 2.658675, 5.583309], [2.172373, 7.520952, 16.382705], [0.721107, 1.277627, 15.784224], [2.172373, 3.648886, 15.05628], [0.721107, 6.07953, 14.312937], [2.172373, -0.187838, 13.683051], [0.721107, 2.218915, 13.018023], [2.172373, 4.634779, 12.289835], [0.721107, 7.057175, 11.613167], [2.172373, 0.765828, 10.952833], [0.721107, 3.188224, 10.276165], [2.172373, 5.604088, 9.547977], [0.721107, 8.010841, 8.882949], [2.172373, 1.743473, 8.253064], [0.721107, 4.174116, 7.50972], [2.172373, 6.545376, 6.781776], [0.721107, 0.302051, 6.183296], [3.623639, 5.164327, 16.982692], [5.074905, 0.85327, 18.207372], [3.623639, 3.188183, 18.85959], [5.074905, 5.669962, 19.395938], [3.623639, -0.659623, 20.12996], [5.074905, 1.745143, 20.911504], [3.623639, 4.210205, 21.51801], [5.074905, 6.636723, 22.15543], [3.623639, 1.18628, 0.41057], [5.074905, 3.612797, 1.04799], [3.623639, 6.07786, 1.654497], [5.074905, 8.482626, 2.43604], [3.623639, 2.153041, 3.170062], [5.074905, 4.634819, 3.706411], [3.623639, 6.969732, 4.358628], [5.074905, 2.658675, 5.583309], [5.074905, 7.520952, 16.382705], [3.623639, 1.277627, 15.784224], [5.074905, 3.648886, 15.05628], [3.623639, 6.07953, 14.312937], [5.074905, -0.187838, 13.683051], [3.623639, 2.218915, 13.018023], [5.074905, 4.634779, 12.289835], [3.623639, 7.057175, 11.613167], [5.074905, 0.765828, 10.952833], [3.623639, 3.188224, 10.276165], [5.074905, 5.604088, 9.547977], [3.623639, 8.010841, 8.882949], [5.074905, 1.743473, 8.253064], [3.623639, 4.174116, 7.50972], [5.074905, 6.545376, 6.781776], [3.623639, 0.302051, 6.183296], [6.526171, 5.164327, 16.982692], [7.977437, 0.85327, 18.207372], [6.526171, 3.188183, 18.85959], [7.977437, 5.669962, 19.395938], [6.526171, -0.659623, 20.12996], [7.977437, 1.745143, 20.911504], [6.526171, 4.210205, 21.51801], [7.977437, 6.636723, 22.15543], [6.526171, 1.18628, 0.41057], [7.977437, 3.612797, 1.04799], [6.526171, 6.07786, 1.654497], [7.977437, 8.482626, 2.43604], [6.526171, 2.153041, 3.170062], [7.977437, 4.634819, 3.706411], [6.526171, 6.969732, 4.358628], [7.977437, 2.658675, 5.583309], [7.977437, 7.520952, 16.382705], [6.526171, 1.277627, 15.784224], [7.977437, 3.648886, 15.05628], [6.526171, 6.07953, 14.312937], [7.977437, -0.187838, 13.683051], [6.526171, 2.218915, 13.018023], [7.977437, 4.634779, 12.289835], [6.526171, 7.057175, 11.613167], [7.977437, 0.765828, 10.952833], [6.526171, 3.188224, 10.276165], [7.977437, 5.604088, 9.547977], [6.526171, 8.010841, 8.882949], [7.977437, 1.743473, 8.253064], [6.526171, 4.174116, 7.50972], [7.977437, 6.545376, 6.781776], [6.526171, 0.302051, 6.183296]]}}, {"cell": "Σ9(221) tilt boundary with one Na", "site": "in place of one Ag, 0.4 Å from site 3, with like sites only 2.90 Å apart, 11 neighbours at 2.71–3.22 Å and the next at 3.67", "energy_from_the_grain_eV": -0.276, "k_mesh": [4, 4, 2], "energy_eV": -723858.8209722219, "stress_GPa": [[0.7325, -0.0, -0.0], [-0.0, -0.4487, -0.1196], [-0.0, -0.1196, -0.2489]], "total_site_moment_bohr_magnetons": 0.0, "start_made_by": "relaxation in the learned potential PET-OMat", "start_angstrom": {"symbols": ["Ag", "Ag", "Ag", "Ag", "Ag", "Ag", "Ag", "Ag", "Ag", "Ag", "Ag", "Ag", "Ag", "Ag", "Ag", "Ag", "Ag", "Ag", "Ag", "Ag", "Ag", "Ag", "Ag", "Ag", "Ag", "Ag", "Ag", "Ag", "Ag", "Ag", "Ag", "Ag", "Ag", "Ag", "Ag", "Ag", "Ag", "Ag", "Ag", "Ag", "Ag", "Ag", "Ag", "Ag", "Ag", "Ag", "Ag", "Ag", "Ag", "Ag", "Ag", "Ag", "Ag", "Ag", "Ag", "Ag", "Ag", "Ag", "Ag", "Ag", "Ag", "Ag", "Ag", "Na", "Ag", "Ag", "Ag", "Ag", "Ag", "Ag", "Ag", "Ag", "Ag", "Ag", "Ag", "Ag", "Ag", "Ag", "Ag", "Ag", "Ag", "Ag", "Ag", "Ag", "Ag", "Ag", "Ag", "Ag", "Ag", "Ag", "Ag", "Ag", "Ag", "Ag", "Ag", "Ag"], "cell": [[8.707596, 0.0, 0.0], [0.0, 8.707596, 0.0], [0.0, -0.87076, 22.539511]], "positions": [[0.722366, 5.157573, 16.987943], [2.172513, 0.847317, 18.21155], [0.721762, 3.181989, 18.867284], [2.171965, 5.665621, 19.392764], [0.720775, -0.666142, 20.13364], [2.17322, 1.724167, 20.909833], [0.717412, 4.20427, 21.514712], [2.171953, 6.631748, 22.150648], [0.724268, 1.16444, 0.43949], [2.167383, 3.593493, 1.007682], [0.71597, 6.086222, 1.642791], [2.194962, 8.459449, 2.481109], [0.721456, 2.106004, 3.215795], [2.128953, 4.593534, 3.608143], [0.738607, 6.957038, 4.387401], [2.136542, 2.795815, 5.61621], [2.17272, 7.519619, 16.388926], [0.721816, 1.281339, 15.796439], [2.174379, 3.651397, 15.059896], [0.722307, 6.088125, 14.326921], [2.17352, -0.174694, 13.6928], [0.723794, 2.225337, 13.027887], [2.174898, 4.649474, 12.302701], [0.721983, 7.080222, 11.634439], [2.175324, 0.778791, 10.949335], [0.720724, 3.206082, 10.30689], [2.177185, 5.639415, 9.580047], [0.730971, 8.035555, 8.880239], [2.174703, 1.761517, 8.244338], [0.70655, 4.199262, 7.586627], [2.168113, 6.549049, 6.804715], [0.69276, 0.340961, 6.18197], [3.624583, 5.163523, 16.985458], [5.076653, 0.847317, 18.21155], [3.624583, 3.179132, 18.851682], [5.077201, 5.665621, 19.392764], [3.624583, -0.670993, 20.127396], [5.075946, 1.724167, 20.909833], [3.624583, 4.202195, 21.493194], [5.077213, 6.631748, 22.150648], [3.624583, 1.162931, 0.426126], [5.081784, 3.593493, 1.007682], [3.624583, 6.062762, 1.612989], [5.054204, 8.459449, 2.481109], [3.624583, 2.176814, 3.172239], [5.120213, 4.593534, 3.608143], [3.624583, 6.770598, 4.354318], [5.112625, 2.795815, 5.61621], [5.076447, 7.519619, 16.388926], [3.624583, 1.281216, 15.791032], [5.074788, 3.651397, 15.059896], [3.624583, 6.0881, 14.322726], [5.075646, -0.174694, 13.6928], [3.624583, 2.226882, 13.017793], [5.074268, 4.649474, 12.302701], [3.624583, 7.080851, 11.632285], [5.073842, 0.778791, 10.949335], [3.624583, 3.202527, 10.284907], [5.071981, 5.639415, 9.580047], [3.624583, 8.042424, 8.857473], [5.074463, 1.761517, 8.244338], [3.624583, 4.196725, 7.559921], [5.081053, 6.549049, 6.804715], [3.624583, 0.368254, 5.824196], [6.5268, 5.157573, 16.987943], [7.978381, 0.853169, 18.219129], [6.527405, 3.181989, 18.867284], [7.978381, 5.667503, 19.395007], [6.528391, -0.666142, 20.13364], [7.978381, 1.731344, 20.930561], [6.531754, 4.20427, 21.514712], [7.978381, 6.63583, 22.153866], [6.524899, 1.16444, 0.43949], [7.978381, 3.591361, 1.0652], [6.533196, 6.086222, 1.642791], [7.978381, 8.459848, 2.463297], [6.527711, 2.106004, 3.215795], [7.978381, 4.636302, 3.69142], [6.510559, 6.957038, 4.387401], [7.978381, 2.719115, 5.619242], [7.978381, 7.518759, 16.401369], [6.52735, 1.281339, 15.796439], [7.978381, 3.649677, 15.063711], [6.52686, 6.088125, 14.326921], [7.978381, -0.176465, 13.704017], [6.525373, 2.225337, 13.027887], [7.978381, 4.650464, 12.315481], [6.527183, 7.080222, 11.634439], [7.978381, 0.775191, 10.966277], [6.528442, 3.206082, 10.30689], [7.978381, 5.643717, 9.591187], [6.518195, 8.035555, 8.880239], [7.978381, 1.758166, 8.280451], [6.542617, 4.199262, 7.586627], [7.978381, 6.562296, 6.800519], [6.556406, 0.340961, 6.18197]]}, "relaxed_by_dft_angstrom": {"symbols": ["Ag", "Ag", "Ag", "Ag", "Ag", "Ag", "Ag", "Ag", "Ag", "Ag", "Ag", "Ag", "Ag", "Ag", "Ag", "Ag", "Ag", "Ag", "Ag", "Ag", "Ag", "Ag", "Ag", "Ag", "Ag", "Ag", "Ag", "Ag", "Ag", "Ag", "Ag", "Ag", "Ag", "Ag", "Ag", "Ag", "Ag", "Ag", "Ag", "Ag", "Ag", "Ag", "Ag", "Ag", "Ag", "Ag", "Ag", "Ag", "Ag", "Ag", "Ag", "Ag", "Ag", "Ag", "Ag", "Ag", "Ag", "Ag", "Ag", "Ag", "Ag", "Ag", "Ag", "Na", "Ag", "Ag", "Ag", "Ag", "Ag", "Ag", "Ag", "Ag", "Ag", "Ag", "Ag", "Ag", "Ag", "Ag", "Ag", "Ag", "Ag", "Ag", "Ag", "Ag", "Ag", "Ag", "Ag", "Ag", "Ag", "Ag", "Ag", "Ag", "Ag", "Ag", "Ag", "Ag"], "cell": [[8.707596, 0.0, 0.0], [0.0, 8.707596, 0.0], [0.0, -0.87076, 22.539511]], "positions": [[0.721657, 5.162459, 16.98978], [2.17174, 0.847831, 18.21656], [0.721961, 3.185116, 18.855703], [2.171611, 5.674419, 19.392532], [0.721179, -0.670463, 20.12884], [2.172654, 1.728512, 20.905894], [0.717529, 4.203252, 21.512461], [2.171434, 6.629506, 22.157113], [0.723894, 1.164049, 0.432051], [2.167483, 3.590256, 1.015097], [0.716986, 6.079538, 1.648901], [2.195039, 8.461245, 2.482751], [0.721684, 2.094817, 3.219734], [2.133012, 4.591354, 3.625772], [0.741631, 6.956668, 4.38599], [2.143295, 2.779469, 5.612963], [2.173092, 7.523007, 16.401955], [0.721765, 1.286399, 15.801893], [2.173402, 3.647854, 15.073328], [0.723206, 6.092754, 14.330551], [2.173228, -0.173584, 13.700062], [0.723231, 2.227839, 13.025972], [2.174368, 4.646682, 12.309657], [0.72221, 7.079453, 11.631929], [2.175575, 0.779988, 10.952049], [0.721291, 3.208238, 10.295573], [2.178032, 5.63487, 9.58093], [0.731071, 8.036442, 8.874839], [2.177049, 1.757092, 8.238644], [0.710602, 4.205567, 7.56412], [2.170939, 6.561219, 6.806456], [0.695356, 0.340232, 6.171582], [3.624583, 5.166427, 16.98728], [5.077426, 0.847831, 18.21656], [3.624583, 3.180855, 18.838579], [5.077555, 5.674419, 19.392532], [3.624583, -0.675372, 20.121919], [5.076512, 1.728512, 20.905894], [3.624583, 4.202076, 21.487574], [5.077732, 6.629506, 22.157113], [3.624583, 1.16127, 0.415143], [5.081684, 3.590256, 1.015097], [3.624583, 6.056701, 1.61887], [5.054127, 8.461245, 2.482751], [3.624583, 2.167082, 3.167586], [5.116154, 4.591354, 3.625772], [3.624583, 6.775832, 4.356461], [5.105871, 2.779469, 5.612963], [5.076074, 7.523007, 16.401955], [3.624583, 1.286151, 15.798443], [5.075764, 3.647854, 15.073328], [3.624583, 6.090703, 14.328186], [5.075938, -0.173584, 13.700062], [3.624583, 2.230562, 13.019461], [5.074799, 4.646682, 12.309657], [3.624583, 7.079338, 11.633757], [5.073591, 0.779988, 10.952049], [3.624583, 3.20226, 10.27721], [5.071134, 5.63487, 9.58093], [3.624583, 8.043083, 8.858753], [5.072118, 1.757092, 8.238644], [3.624583, 4.203465, 7.540317], [5.078227, 6.561219, 6.806456], [3.624583, 0.363847, 5.803874], [6.527509, 5.162459, 16.98978], [7.978381, 0.853788, 18.223566], [6.527206, 3.185116, 18.855703], [7.978381, 5.675825, 19.396593], [6.527987, -0.670463, 20.12884], [7.978381, 1.734834, 20.927061], [6.531637, 4.203252, 21.512461], [7.978381, 6.633478, 22.161411], [6.525272, 1.164049, 0.432051], [7.978381, 3.587383, 1.073365], [6.53218, 6.079538, 1.648901], [7.978381, 8.458457, 2.466379], [6.527483, 2.094817, 3.219734], [7.978381, 4.637209, 3.70616], [6.507535, 6.956668, 4.38599], [7.978381, 2.716717, 5.617193], [7.978381, 7.523111, 16.411969], [6.527401, 1.286399, 15.801893], [7.978381, 3.646759, 15.074707], [6.52596, 6.092754, 14.330551], [7.978381, -0.175468, 13.707431], [6.525935, 2.227839, 13.025972], [7.978381, 4.649579, 12.318941], [6.526957, 7.079453, 11.631929], [7.978381, 0.776376, 10.963274], [6.527875, 3.208238, 10.295573], [7.978381, 5.641131, 9.584935], [6.518096, 8.036442, 8.874839], [7.978381, 1.759053, 8.274228], [6.538564, 4.205567, 7.56412], [7.978381, 6.561523, 6.792812], [6.553811, 0.340232, 6.171582]]}}, {"cell": "Σ9(221) tilt boundary with one Na", "site": "in place of one Ag, 0.2 Å from site 5, with like sites only 2.90 Å apart, 12 neighbours at 2.87–3.33 Å and the next at 3.79", "energy_from_the_grain_eV": -0.104, "k_mesh": [4, 4, 2], "energy_eV": -723858.6473167982, "stress_GPa": [[0.6955, -0.0, -0.0], [-0.0, -0.374, -0.1429], [-0.0, -0.1429, -0.3463]], "total_site_moment_bohr_magnetons": 0.0, "start_made_by": "relaxation in the learned potential PET-OMat", "start_angstrom": {"symbols": ["Ag", "Ag", "Ag", "Na", "Ag", "Ag", "Ag", "Ag", "Ag", "Ag", "Ag", "Ag", "Ag", "Ag", "Ag", "Ag", "Ag", "Ag", "Ag", "Ag", "Ag", "Ag", "Ag", "Ag", "Ag", "Ag", "Ag", "Ag", "Ag", "Ag", "Ag", "Ag", "Ag", "Ag", "Ag", "Ag", "Ag", "Ag", "Ag", "Ag", "Ag", "Ag", "Ag", "Ag", "Ag", "Ag", "Ag", "Ag", "Ag", "Ag", "Ag", "Ag", "Ag", "Ag", "Ag", "Ag", "Ag", "Ag", "Ag", "Ag", "Ag", "Ag", "Ag", "Ag", "Ag", "Ag", "Ag", "Ag", "Ag", "Ag", "Ag", "Ag", "Ag", "Ag", "Ag", "Ag", "Ag", "Ag", "Ag", "Ag", "Ag", "Ag", "Ag", "Ag", "Ag", "Ag", "Ag", "Ag", "Ag", "Ag", "Ag", "Ag", "Ag", "Ag", "Ag", "Ag"], "cell": [[8.707596, 0.0, 0.0], [0.0, 8.707596, 0.0], [0.0, -0.87076, 22.539511]], "positions": [[0.691572, 5.087297, 16.919266], [2.173317, 0.807949, 18.229333], [0.716299, 3.182954, 18.861146], [2.173317, 5.871787, 19.286027], [0.689082, -0.549379, 20.240394], [2.173317, 1.816722, 20.92795], [0.720468, 4.253235, 21.52304], [2.173317, 6.685139, 22.212854], [0.722135, 1.236168, 0.45093], [2.173317, 3.65911, 1.062452], [0.72116, 6.105809, 1.67391], [2.173317, 8.519151, 2.483498], [0.720238, 2.18522, 3.182166], [2.173317, 4.654241, 3.726933], [0.719484, 6.982862, 4.369435], [2.173317, 2.663923, 5.590592], [2.173317, 7.47922, 16.35784], [0.723006, 1.24632, 15.795133], [2.173317, 3.605105, 15.028195], [0.71949, 6.056249, 14.293544], [2.173317, -0.206254, 13.674998], [0.722335, 2.186846, 13.00508], [2.173317, 4.611898, 12.282719], [0.721459, 7.040912, 11.609803], [2.173317, 0.747347, 10.944375], [0.721728, 3.173734, 10.273699], [2.173317, 5.593283, 9.549891], [0.722262, 7.999156, 8.880266], [2.173317, 1.737056, 8.254954], [0.721983, 4.171715, 7.515359], [2.173317, 6.541413, 6.783439], [0.721866, 0.306784, 6.189645], [3.655062, 5.087297, 16.919266], [5.079834, 0.83578, 18.222027], [3.630335, 3.182954, 18.861146], [5.093626, 5.704345, 19.369692], [3.657552, -0.549379, 20.240394], [5.093546, 1.81305, 20.937609], [3.626166, 4.253235, 21.52304], [5.068173, 6.657807, 22.169241], [3.624499, 1.236168, 0.45093], [5.082574, 3.650313, 1.070002], [3.625474, 6.105809, 1.67391], [5.075603, 8.508058, 2.453374], [3.626396, 2.18522, 3.182166], [5.077642, 4.653215, 3.728392], [3.62715, 6.982862, 4.369435], [5.076098, 2.663532, 5.59148], [5.06749, 7.486762, 16.408368], [3.623628, 1.24632, 15.795133], [5.089777, 3.596639, 15.013802], [3.627144, 6.056249, 14.293544], [5.074981, -0.213521, 13.692753], [3.624299, 2.186846, 13.00508], [5.077563, 4.613454, 12.282451], [3.625175, 7.040912, 11.609803], [5.074316, 0.74323, 10.947075], [3.624906, 3.173734, 10.273699], [5.076086, 5.59388, 9.550281], [3.624372, 7.999156, 8.880266], [5.075757, 1.736552, 8.255914], [3.624652, 4.171715, 7.515359], [5.076428, 6.541196, 6.784295], [3.624768, 0.306784, 6.189645], [6.527115, 5.123726, 16.957295], [7.974396, 0.83578, 18.222027], [6.527115, 3.189725, 18.860237], [7.960604, 5.704345, 19.369692], [6.527115, -0.63274, 20.164741], [7.960684, 1.81305, 20.937609], [6.527115, 4.264279, 21.519256], [7.986057, 6.657807, 22.169241], [6.527115, 1.21232, 0.427071], [7.971656, 3.650313, 1.070002], [6.527115, 6.107658, 1.670015], [7.978627, 8.508058, 2.453374], [6.527115, 2.17281, 3.182019], [7.976588, 4.653215, 3.728392], [6.527115, 6.98786, 4.367084], [7.978132, 2.663532, 5.59148], [7.98674, 7.486762, 16.408368], [6.527115, 1.236686, 15.79273], [7.964453, 3.596639, 15.013802], [6.527115, 6.060431, 14.310745], [7.979249, -0.213521, 13.692753], [6.527115, 2.176335, 12.994528], [7.976667, 4.613454, 12.282451], [6.527115, 7.041461, 11.614815], [7.979914, 0.74323, 10.947075], [6.527115, 3.173238, 10.273009], [7.978144, 5.59388, 9.550281], [6.527115, 7.999104, 8.881554], [7.978473, 1.736552, 8.255914], [6.527115, 4.171, 7.516006], [7.977802, 6.541196, 6.784295], [6.527115, 0.306853, 6.190493]]}, "relaxed_by_dft_angstrom": {"symbols": ["Ag", "Ag", "Ag", "Na", "Ag", "Ag", "Ag", "Ag", "Ag", "Ag", "Ag", "Ag", "Ag", "Ag", "Ag", "Ag", "Ag", "Ag", "Ag", "Ag", "Ag", "Ag", "Ag", "Ag", "Ag", "Ag", "Ag", "Ag", "Ag", "Ag", "Ag", "Ag", "Ag", "Ag", "Ag", "Ag", "Ag", "Ag", "Ag", "Ag", "Ag", "Ag", "Ag", "Ag", "Ag", "Ag", "Ag", "Ag", "Ag", "Ag", "Ag", "Ag", "Ag", "Ag", "Ag", "Ag", "Ag", "Ag", "Ag", "Ag", "Ag", "Ag", "Ag", "Ag", "Ag", "Ag", "Ag", "Ag", "Ag", "Ag", "Ag", "Ag", "Ag", "Ag", "Ag", "Ag", "Ag", "Ag", "Ag", "Ag", "Ag", "Ag", "Ag", "Ag", "Ag", "Ag", "Ag", "Ag", "Ag", "Ag", "Ag", "Ag", "Ag", "Ag", "Ag", "Ag"], "cell": [[8.707596, 0.0, 0.0], [0.0, 8.707596, 0.0], [0.0, -0.87076, 22.539511]], "positions": [[0.698589, 5.090933, 16.925798], [2.173317, 0.814381, 18.230615], [0.719577, 3.189966, 18.855874], [2.173317, 5.875839, 19.282425], [0.691171, -0.557354, 20.227064], [2.173317, 1.818685, 20.924853], [0.721502, 4.257685, 21.51632], [2.173317, 6.682348, 22.208546], [0.723459, 1.235038, 0.441831], [2.173317, 3.658498, 1.068514], [0.721973, 6.102208, 1.675179], [2.173317, 8.522656, 2.482263], [0.719668, 2.175429, 3.181877], [2.173317, 4.651646, 3.738777], [0.719818, 6.982415, 4.362596], [2.173317, 2.65749, 5.587533], [2.173317, 7.483365, 16.37075], [0.723163, 1.249687, 15.80074], [2.173317, 3.60134, 15.041198], [0.720025, 6.060978, 14.30053], [2.173317, -0.203189, 13.679948], [0.721142, 2.191065, 13.004197], [2.173317, 4.610999, 12.290399], [0.721229, 7.041408, 11.610627], [2.173317, 0.747864, 10.943304], [0.720986, 3.174866, 10.266398], [2.173317, 5.590225, 9.550647], [0.722431, 7.996351, 8.874244], [2.173317, 1.73331, 8.249454], [0.722156, 4.174205, 7.501046], [2.173317, 6.536038, 6.774734], [0.721705, 0.302908, 6.177526], [3.648045, 5.090933, 16.925798], [5.078402, 0.844684, 18.226234], [3.627057, 3.189966, 18.855874], [5.089884, 5.717361, 19.367579], [3.655463, -0.557354, 20.227064], [5.091331, 1.814243, 20.934884], [3.625132, 4.257685, 21.51632], [5.0675, 6.6587, 22.172201], [3.623175, 1.235038, 0.441831], [5.081487, 3.648037, 1.074352], [3.624661, 6.102208, 1.675179], [5.075683, 8.512928, 2.456822], [3.626966, 2.175429, 3.181877], [5.077563, 4.651139, 3.739179], [3.626816, 6.982415, 4.362596], [5.075615, 2.658168, 5.589089], [5.065848, 7.486428, 16.432118], [3.623471, 1.249687, 15.80074], [5.088672, 3.593321, 15.03081], [3.626609, 6.060978, 14.30053], [5.074443, -0.21162, 13.703032], [3.625492, 2.191065, 13.004197], [5.077814, 4.612689, 12.291309], [3.625405, 7.041408, 11.610627], [5.074432, 0.742314, 10.947857], [3.625648, 3.174866, 10.266398], [5.076225, 5.590492, 9.551062], [3.624203, 7.996351, 8.874244], [5.076278, 1.731874, 8.251583], [3.624478, 4.174205, 7.501046], [5.076308, 6.536472, 6.776786], [3.624929, 0.302908, 6.177526], [6.527115, 5.12261, 16.960944], [7.975828, 0.844684, 18.226234], [6.527115, 3.194139, 18.856516], [7.964346, 5.717361, 19.367579], [6.527115, -0.63369, 20.155478], [7.962899, 1.814243, 20.934884], [6.527115, 4.264905, 21.51629], [7.98673, 6.6587, 22.172201], [6.527115, 1.211757, 0.420333], [7.972743, 3.648037, 1.074352], [6.527115, 6.104739, 1.67038], [7.978547, 8.512928, 2.456822], [6.527115, 2.165101, 3.182701], [7.976667, 4.651139, 3.739179], [6.527115, 6.98558, 4.360927], [7.978615, 2.658168, 5.589089], [7.988382, 7.486428, 16.432118], [6.527115, 1.23722, 15.799141], [7.965558, 3.593321, 15.03081], [6.527115, 6.065195, 14.32049], [7.979787, -0.21162, 13.703032], [6.527115, 2.180036, 12.995401], [7.976416, 4.612689, 12.291309], [6.527115, 7.041335, 11.618512], [7.979798, 0.742314, 10.947857], [6.527115, 3.174228, 10.266665], [7.978005, 5.590492, 9.551062], [6.527115, 7.995481, 8.87625], [7.977952, 1.731874, 8.251583], [6.527115, 4.174372, 7.501524], [7.977922, 6.536472, 6.776786], [6.527115, 0.303637, 6.177788]]}}, {"cell": "Σ9(221) tilt boundary with one Na", "site": "in place of one Ag, 0.2 Å from site 7, with like sites only 2.90 Å apart, 11 neighbours at 2.86–3.15 Å and the next at 3.86", "energy_from_the_grain_eV": -0.103, "k_mesh": [4, 4, 2], "energy_eV": -723858.6474165926, "stress_GPa": [[0.5909, -0.0, -0.0], [-0.0, -0.5385, -0.0038], [-0.0, -0.0038, -0.2818]], "total_site_moment_bohr_magnetons": 0.0, "start_made_by": "relaxation in the learned potential PET-OMat", "start_angstrom": {"symbols": ["Ag", "Ag", "Ag", "Ag", "Ag", "Ag", "Ag", "Ag", "Ag", "Ag", "Ag", "Ag", "Ag", "Ag", "Ag", "Ag", "Ag", "Ag", "Ag", "Ag", "Ag", "Ag", "Ag", "Ag", "Ag", "Ag", "Ag", "Ag", "Ag", "Na", "Ag", "Ag", "Ag", "Ag", "Ag", "Ag", "Ag", "Ag", "Ag", "Ag", "Ag", "Ag", "Ag", "Ag", "Ag", "Ag", "Ag", "Ag", "Ag", "Ag", "Ag", "Ag", "Ag", "Ag", "Ag", "Ag", "Ag", "Ag", "Ag", "Ag", "Ag", "Ag", "Ag", "Ag", "Ag", "Ag", "Ag", "Ag", "Ag", "Ag", "Ag", "Ag", "Ag", "Ag", "Ag", "Ag", "Ag", "Ag", "Ag", "Ag", "Ag", "Ag", "Ag", "Ag", "Ag", "Ag", "Ag", "Ag", "Ag", "Ag", "Ag", "Ag", "Ag", "Ag", "Ag", "Ag"], "cell": [[8.707596, 0.0, 0.0], [0.0, 8.707596, 0.0], [0.0, -0.87076, 22.539511]], "positions": [[0.722051, 5.169919, 16.989209], [2.172493, 0.855313, 18.217974], [0.722051, 3.193568, 18.865369], [2.172211, 5.675848, 19.400507], [0.722051, -0.657347, 20.142481], [2.172953, 1.749613, 20.915038], [0.722051, 4.218354, 21.524355], [2.170637, 6.635862, 22.168481], [0.722051, 1.18752, 0.415056], [2.17338, 3.626566, 1.042856], [0.722051, 6.078246, 1.683785], [2.169309, 8.481084, 2.456906], [0.722051, 2.16502, 3.138822], [2.174661, 4.618982, 3.736415], [0.722051, 6.946333, 4.406619], [2.216592, 2.547141, 5.519324], [2.172901, 7.526283, 16.390515], [0.722051, 1.284603, 15.797308], [2.173223, 3.656381, 15.065379], [0.722051, 6.085512, 14.319162], [2.172953, -0.178093, 13.695334], [0.722051, 2.228074, 13.034437], [2.171914, 4.640041, 12.29504], [0.722051, 7.064086, 11.628122], [2.171012, 0.782563, 10.969103], [0.722051, 3.197629, 10.266099], [2.181065, 5.610684, 9.561942], [0.722051, 8.010875, 8.918752], [2.182754, 1.735384, 8.254251], [0.722051, 4.228643, 7.293088], [2.21559, 6.640531, 6.831854], [0.722051, 0.300699, 6.216206], [3.623544, 5.170931, 16.989205], [5.075849, 0.85376, 18.216176], [3.624354, 3.191734, 18.860659], [5.075849, 5.675423, 19.39712], [3.623408, -0.659645, 20.138364], [5.075849, 1.748071, 20.909299], [3.622683, 4.218958, 21.514316], [5.075849, 6.634348, 22.161773], [3.623921, 1.18189, 0.405916], [5.075849, 3.628283, 1.024305], [3.618746, 6.080697, 1.663143], [5.075849, 8.472457, 2.443006], [3.640458, 2.162624, 3.117132], [5.075849, 4.63944, 3.691439], [3.622631, 6.962515, 4.372445], [5.075849, 2.665921, 5.563258], [5.075849, 7.524769, 16.391797], [3.623541, 1.286198, 15.797792], [5.075849, 3.655986, 15.06721], [3.624351, 6.084344, 14.32152], [5.075849, -0.173187, 13.704715], [3.624044, 2.231628, 13.029587], [5.075849, 4.637947, 12.29382], [3.63043, 7.071181, 11.639684], [5.075849, 0.788336, 10.975082], [3.613965, 3.198646, 10.27136], [5.075849, 5.598286, 9.558417], [3.640972, 8.017604, 8.927362], [5.075849, 1.755613, 8.262726], [3.633068, 4.170132, 7.494655], [5.075849, 6.534055, 6.799242], [3.664356, 0.29485, 6.205209], [6.528154, 5.170931, 16.989205], [7.979205, 0.855313, 18.217974], [6.527344, 3.191734, 18.860659], [7.979487, 5.675848, 19.400507], [6.52829, -0.659645, 20.138364], [7.978745, 1.749613, 20.915038], [6.529015, 4.218958, 21.514316], [7.981061, 6.635862, 22.168481], [6.527777, 1.18189, 0.405916], [7.978319, 3.626566, 1.042856], [6.532952, 6.080697, 1.663143], [7.982389, 8.481084, 2.456906], [6.51124, 2.162624, 3.117132], [7.977037, 4.618982, 3.736415], [6.529067, 6.962515, 4.372445], [7.935106, 2.547141, 5.519324], [7.978797, 7.526283, 16.390515], [6.528157, 1.286198, 15.797792], [7.978475, 3.656381, 15.065379], [6.527347, 6.084344, 14.32152], [7.978745, -0.178093, 13.695334], [6.527654, 2.231628, 13.029587], [7.979785, 4.640041, 12.29504], [6.521268, 7.071181, 11.639684], [7.980686, 0.782563, 10.969103], [6.537733, 3.198646, 10.27136], [7.970633, 5.610684, 9.561942], [6.510726, 8.017604, 8.927362], [7.968944, 1.735384, 8.254251], [6.51863, 4.170132, 7.494655], [7.936108, 6.640531, 6.831854], [6.487342, 0.29485, 6.205209]]}, "relaxed_by_dft_angstrom": {"symbols": ["Ag", "Ag", "Ag", "Ag", "Ag", "Ag", "Ag", "Ag", "Ag", "Ag", "Ag", "Ag", "Ag", "Ag", "Ag", "Ag", "Ag", "Ag", "Ag", "Ag", "Ag", "Ag", "Ag", "Ag", "Ag", "Ag", "Ag", "Ag", "Ag", "Na", "Ag", "Ag", "Ag", "Ag", "Ag", "Ag", "Ag", "Ag", "Ag", "Ag", "Ag", "Ag", "Ag", "Ag", "Ag", "Ag", "Ag", "Ag", "Ag", "Ag", "Ag", "Ag", "Ag", "Ag", "Ag", "Ag", "Ag", "Ag", "Ag", "Ag", "Ag", "Ag", "Ag", "Ag", "Ag", "Ag", "Ag", "Ag", "Ag", "Ag", "Ag", "Ag", "Ag", "Ag", "Ag", "Ag", "Ag", "Ag", "Ag", "Ag", "Ag", "Ag", "Ag", "Ag", "Ag", "Ag", "Ag", "Ag", "Ag", "Ag", "Ag", "Ag", "Ag", "Ag", "Ag", "Ag"], "cell": [[8.707596, 0.0, 0.0], [0.0, 8.707596, 0.0], [0.0, -0.87076, 22.539511]], "positions": [[0.722051, 5.169919, 16.989209], [2.172493, 0.855313, 18.217974], [0.722051, 3.193568, 18.865369], [2.172211, 5.675848, 19.400507], [0.722051, -0.657347, 20.142481], [2.172953, 1.749613, 20.915038], [0.722051, 4.218354, 21.524355], [2.170637, 6.635862, 22.168481], [0.722051, 1.18752, 0.415056], [2.17338, 3.626566, 1.042856], [0.722051, 6.078246, 1.683785], [2.169309, 8.481084, 2.456906], [0.722051, 2.16502, 3.138822], [2.174661, 4.618982, 3.736415], [0.722051, 6.946333, 4.406619], [2.216592, 2.547141, 5.519324], [2.172901, 7.526283, 16.390515], [0.722051, 1.284603, 15.797308], [2.173223, 3.656381, 15.065379], [0.722051, 6.085512, 14.319162], [2.172953, -0.178093, 13.695334], [0.722051, 2.228074, 13.034437], [2.171914, 4.640041, 12.29504], [0.722051, 7.064086, 11.628122], [2.171012, 0.782563, 10.969103], [0.722051, 3.197629, 10.266099], [2.181065, 5.610684, 9.561942], [0.722051, 8.010875, 8.918752], [2.182754, 1.735384, 8.254251], [0.722051, 4.228643, 7.293088], [2.21559, 6.640531, 6.831854], [0.722051, 0.300699, 6.216206], [3.623544, 5.170931, 16.989205], [5.075849, 0.85376, 18.216176], [3.624354, 3.191734, 18.860659], [5.075849, 5.675423, 19.39712], [3.623408, -0.659645, 20.138364], [5.075849, 1.748071, 20.909299], [3.622683, 4.218958, 21.514316], [5.075849, 6.634348, 22.161773], [3.623921, 1.18189, 0.405916], [5.075849, 3.628283, 1.024305], [3.618746, 6.080697, 1.663143], [5.075849, 8.472457, 2.443006], [3.640458, 2.162624, 3.117132], [5.075849, 4.63944, 3.691439], [3.622631, 6.962515, 4.372445], [5.075849, 2.665921, 5.563258], [5.075849, 7.524769, 16.391797], [3.623541, 1.286198, 15.797792], [5.075849, 3.655986, 15.06721], [3.624351, 6.084344, 14.32152], [5.075849, -0.173187, 13.704715], [3.624044, 2.231628, 13.029587], [5.075849, 4.637947, 12.29382], [3.63043, 7.071181, 11.639684], [5.075849, 0.788336, 10.975082], [3.613965, 3.198646, 10.27136], [5.075849, 5.598286, 9.558417], [3.640972, 8.017604, 8.927362], [5.075849, 1.755613, 8.262726], [3.633068, 4.170132, 7.494655], [5.075849, 6.534055, 6.799242], [3.664356, 0.29485, 6.205209], [6.528154, 5.170931, 16.989205], [7.979205, 0.855313, 18.217974], [6.527344, 3.191734, 18.860659], [7.979487, 5.675848, 19.400507], [6.52829, -0.659645, 20.138364], [7.978745, 1.749613, 20.915038], [6.529015, 4.218958, 21.514316], [7.981061, 6.635862, 22.168481], [6.527777, 1.18189, 0.405916], [7.978319, 3.626566, 1.042856], [6.532952, 6.080697, 1.663143], [7.982389, 8.481084, 2.456906], [6.51124, 2.162624, 3.117132], [7.977037, 4.618982, 3.736415], [6.529067, 6.962515, 4.372445], [7.935106, 2.547141, 5.519324], [7.978797, 7.526283, 16.390515], [6.528157, 1.286198, 15.797792], [7.978475, 3.656381, 15.065379], [6.527347, 6.084344, 14.32152], [7.978745, -0.178093, 13.695334], [6.527654, 2.231628, 13.029587], [7.979785, 4.640041, 12.29504], [6.521268, 7.071181, 11.639684], [7.980686, 0.782563, 10.969103], [6.537733, 3.198646, 10.27136], [7.970633, 5.610684, 9.561942], [6.510726, 8.017604, 8.927362], [7.968944, 1.735384, 8.254251], [6.51863, 4.170132, 7.494655], [7.936108, 6.640531, 6.831854], [6.487342, 0.29485, 6.205209]]}}, {"cell": "clean Σ5(100) twist boundary", "dft_version": "0.2.0", "k_mesh": [4, 4, 2], "energy_eV": -760389.0121489483, "stress_GPa": [[1.06, -0.0286, 0.0035], [-0.0286, 1.1029, 0.0017], [0.0035, 0.0017, 0.3469]], "total_site_moment_bohr_magnetons": 0.0, "start_made_by": "relaxation in the learned potential PET-OMat", "start_angstrom": {"symbols": ["Ag", "Ag", "Ag", "Ag", "Ag", "Ag", "Ag", "Ag", "Ag", "Ag", "Ag", "Ag", "Ag", "Ag", "Ag", "Ag", "Ag", "Ag", "Ag", "Ag", "Ag", "Ag", "Ag", "Ag", "Ag", "Ag", "Ag", "Ag", "Ag", "Ag", "Ag", "Ag", "Ag", "Ag", "Ag", "Ag", "Ag", "Ag", "Ag", "Ag", "Ag", "Ag", "Ag", "Ag", "Ag", "Ag", "Ag", "Ag", "Ag", "Ag", "Ag", "Ag", "Ag", "Ag", "Ag", "Ag", "Ag", "Ag", "Ag", "Ag", "Ag", "Ag", "Ag", "Ag", "Ag", "Ag", "Ag", "Ag", "Ag", "Ag", "Ag", "Ag", "Ag", "Ag", "Ag", "Ag", "Ag", "Ag", "Ag", "Ag", "Ag", "Ag", "Ag", "Ag", "Ag", "Ag", "Ag", "Ag", "Ag", "Ag", "Ag", "Ag", "Ag", "Ag", "Ag", "Ag", "Ag", "Ag", "Ag", "Ag"], "cell": [[8.707596, -2.902532, 0.0], [2.902532, 8.707596, 0.0], [2.322026, 1.161013, 21.199068]], "positions": [[11.021211, 4.079211, 16.88076], [5.206446, 4.1582, 17.155065], [5.296016, 6.994522, 17.153913], [2.237293, 1.16633, 17.154943], [11.03289, 1.100667, 17.155405], [12.455213, 5.500447, 19.139728], [6.668747, 5.534104, 19.210138], [9.589259, 2.657854, 19.149111], [3.795747, 2.606174, 19.139265], [3.732892, 5.552141, 19.139755], [-0.008127, 0.016319, 0.010571], [8.709951, 0.014754, 0.010355], [8.705249, 2.922838, 0.026208], [5.210651, 4.075877, 21.194002], [2.883923, 5.822948, 0.010787], [1.460686, 1.498269, 2.080482], [10.183007, 1.446574, 2.080454], [10.120153, 4.392542, 2.080945], [4.32664, 4.340861, 2.071099], [7.247153, 1.464612, 2.010072], [2.894688, 2.919504, 4.33945], [2.883009, 5.898048, 4.064805], [11.678606, 5.832385, 4.065267], [8.619883, 0.004194, 4.066297], [8.709453, 2.840515, 4.065145], [4.288993, 7.327638, 14.664679], [9.570921, -0.274099, 14.938984], [9.044216, 3.734495, 14.664339], [11.366513, 2.102775, 14.664801], [4.868726, 3.152712, 14.665831], [9.279566, 1.719918, 12.680479], [2.859581, 2.92118, 12.670633], [11.018485, 4.080808, 12.609606], [4.670999, 5.236505, 12.680016], [12.765568, 6.440314, 12.679989], [11.311748, 2.048092, 10.610105], [4.931215, 3.218429, 10.609889], [4.352328, 7.274881, 10.625742], [9.563571, -0.276166, 10.594468], [8.984685, 3.780286, 10.610321], [4.636334, 5.278797, 8.539731], [1.150331, 0.558401, 8.540221], [9.2449, 1.762211, 8.540194], [2.897414, 2.917907, 8.610604], [11.056318, 4.077535, 8.549577], [9.626907, -0.328923, 6.555531], [9.047174, 3.846004, 6.554378], [2.549387, 4.89594, 6.555409], [4.871683, 3.26422, 6.555871], [4.344979, 7.272814, 6.281226], [5.216147, 1.176679, 16.88076], [11.01151, 7.060732, 17.155065], [8.198548, 1.189458, 17.153913], [8.042357, 4.068862, 17.154943], [8.130358, 6.905731, 17.155405], [6.650149, 2.597915, 19.139728], [9.571279, -0.27096, 19.210138], [6.686728, 8.462918, 19.149111], [9.600811, 5.508705, 19.139265], [6.635424, -0.252923, 19.139755], [5.796937, 2.918851, 0.010571], [5.807419, 5.819818, 0.010355], [2.900185, 0.020306, 0.026208], [11.015715, 6.978409, 21.194002], [5.786455, 0.017884, 0.010787], [7.26575, 4.400801, 2.080482], [7.280476, 7.251638, 2.080454], [4.315089, 1.49001, 2.080945], [7.229172, -1.464203, 2.071099], [4.344621, 7.269675, 2.010072], [8.699752, 5.822036, 4.33945], [5.785541, 0.092984, 4.064805], [5.873543, 2.929853, 4.065267], [5.717351, 5.809258, 4.066297], [2.904389, -0.062016, 4.065145], [7.191525, 1.522574, 14.664679], [6.668389, 5.530965, 14.938984], [3.239152, 0.831964, 14.664339], [8.463981, 7.907839, 14.664801], [10.673789, 6.055243, 14.665831], [6.377034, 7.524982, 12.680479], [8.664645, 5.823712, 12.670633], [5.213421, 1.178276, 12.609606], [7.573531, -0.568559, 12.680016], [6.960504, 3.537782, 12.679989], [5.506684, -0.85444, 10.610105], [10.736278, 6.120961, 10.609889], [7.25486, 1.469817, 10.625742], [6.661039, 5.528898, 10.594468], [3.179621, 0.877754, 10.610321], [7.538866, -0.526266, 8.539731], [6.955395, 3.460933, 8.540221], [6.342368, 7.567275, 8.540194], [8.702478, 5.820439, 8.610604], [5.251254, 1.175003, 8.549577], [6.724375, 5.476141, 6.555531], [3.24211, 0.943472, 6.554378], [5.451919, -0.909124, 6.555409], [10.676747, 6.166752, 6.555871], [7.247511, 1.46775, 6.281226]]}, "relaxed_by_dft_angstrom": {"symbols": ["Ag", "Ag", "Ag", "Ag", "Ag", "Ag", "Ag", "Ag", "Ag", "Ag", "Ag", "Ag", "Ag", "Ag", "Ag", "Ag", "Ag", "Ag", "Ag", "Ag", "Ag", "Ag", "Ag", "Ag", "Ag", "Ag", "Ag", "Ag", "Ag", "Ag", "Ag", "Ag", "Ag", "Ag", "Ag", "Ag", "Ag", "Ag", "Ag", "Ag", "Ag", "Ag", "Ag", "Ag", "Ag", "Ag", "Ag", "Ag", "Ag", "Ag", "Ag", "Ag", "Ag", "Ag", "Ag", "Ag", "Ag", "Ag", "Ag", "Ag", "Ag", "Ag", "Ag", "Ag", "Ag", "Ag", "Ag", "Ag", "Ag", "Ag", "Ag", "Ag", "Ag", "Ag", "Ag", "Ag", "Ag", "Ag", "Ag", "Ag", "Ag", "Ag", "Ag", "Ag", "Ag", "Ag", "Ag", "Ag", "Ag", "Ag", "Ag", "Ag", "Ag", "Ag", "Ag", "Ag", "Ag", "Ag", "Ag", "Ag"], "cell": [[8.707596, -2.902532, 0.0], [2.902532, 8.707596, 0.0], [2.322026, 1.161013, 21.199068]], "positions": [[11.021211, 4.079211, 16.88076], [5.206446, 4.1582, 17.155065], [5.296016, 6.994522, 17.153913], [2.237293, 1.16633, 17.154943], [11.03289, 1.100667, 17.155405], [12.455213, 5.500447, 19.139728], [6.668747, 5.534104, 19.210138], [9.58926, 2.657854, 19.149111], [3.795747, 2.606173, 19.139265], [3.732892, 5.552141, 19.139755], [-0.008127, 0.016319, 0.010571], [8.709951, 0.014754, 0.010355], [8.705249, 2.922838, 0.026208], [5.210651, 4.075877, 21.194002], [2.883923, 5.822948, 0.010787], [1.460686, 1.498269, 2.080482], [10.183007, 1.446574, 2.080455], [10.120153, 4.392542, 2.080945], [4.32664, 4.340861, 2.071099], [7.247153, 1.464611, 2.010072], [2.894688, 2.919504, 4.33945], [2.883009, 5.898048, 4.064805], [11.678607, 5.832385, 4.065267], [8.619883, 0.004194, 4.066297], [8.709453, 2.840515, 4.065145], [4.288993, 7.327638, 14.664679], [9.570921, -0.274099, 14.938984], [9.044217, 3.734495, 14.664339], [11.366513, 2.102775, 14.664801], [4.868726, 3.152711, 14.665831], [9.279566, 1.719918, 12.680479], [2.859581, 2.92118, 12.670633], [11.018485, 4.080808, 12.609606], [4.670999, 5.236505, 12.680016], [12.765568, 6.440314, 12.679989], [11.311748, 2.048092, 10.610105], [4.931215, 3.218429, 10.609889], [4.352328, 7.274881, 10.625742], [9.563571, -0.276166, 10.594468], [8.984685, 3.780286, 10.610321], [4.636334, 5.278797, 8.539731], [1.150331, 0.558401, 8.540221], [9.2449, 1.762211, 8.540194], [2.897414, 2.917907, 8.610604], [11.056318, 4.077535, 8.549577], [9.626907, -0.328923, 6.555531], [9.047174, 3.846004, 6.554379], [2.549387, 4.89594, 6.555409], [4.871683, 3.26422, 6.555871], [4.344979, 7.272814, 6.281226], [5.216147, 1.176679, 16.88076], [11.01151, 7.060732, 17.155065], [8.198548, 1.189458, 17.153913], [8.042357, 4.068862, 17.154943], [8.130358, 6.905731, 17.155405], [6.650149, 2.597915, 19.139728], [9.571279, -0.27096, 19.210138], [6.686728, 8.462918, 19.149111], [9.600811, 5.508705, 19.139265], [6.635424, -0.252923, 19.139755], [5.796937, 2.918851, 0.010571], [5.807419, 5.819818, 0.010355], [2.900185, 0.020306, 0.026208], [11.015715, 6.978409, 21.194002], [5.786455, 0.017884, 0.010787], [7.26575, 4.400801, 2.080482], [7.280475, 7.251638, 2.080455], [4.315089, 1.49001, 2.080945], [7.229172, -1.464203, 2.071099], [4.344621, 7.269675, 2.010072], [8.699752, 5.822036, 4.33945], [5.785541, 0.092984, 4.064805], [5.873543, 2.929853, 4.065267], [5.717351, 5.809258, 4.066297], [2.904389, -0.062017, 4.065145], [7.191525, 1.522574, 14.664679], [6.668389, 5.530965, 14.938984], [3.239153, 0.831963, 14.664339], [8.463981, 7.907839, 14.664801], [10.67379, 6.055243, 14.665831], [6.377034, 7.524982, 12.680479], [8.664645, 5.823712, 12.670633], [5.213421, 1.178276, 12.609606], [7.573531, -0.568559, 12.680016], [6.960504, 3.537782, 12.679989], [5.506684, -0.85444, 10.610105], [10.736279, 6.120961, 10.609889], [7.25486, 1.469817, 10.625742], [6.661039, 5.528898, 10.594468], [3.179621, 0.877754, 10.610321], [7.538866, -0.526267, 8.539731], [6.955395, 3.460933, 8.540221], [6.342368, 7.567275, 8.540194], [8.702478, 5.820439, 8.610604], [5.251254, 1.175003, 8.549577], [6.724375, 5.476141, 6.555531], [3.24211, 0.943472, 6.554379], [5.451919, -0.909124, 6.555409], [10.676747, 6.166752, 6.555871], [7.247511, 1.46775, 6.281226]]}}, {"cell": "Σ5(100) twist boundary with one Na", "site": "in place of one Ag, 0.0 Å from site 2, 12 neighbours at 3.04–3.08 Å and the next at 3.98", "energy_from_the_grain_eV": -0.304, "k_mesh": [4, 4, 2], "energy_eV": -754273.8908145603, "stress_GPa": [[0.7508, -0.0246, -0.0051], [-0.0246, 0.7897, 0.0091], [-0.0051, 0.0091, 0.0413]], "total_site_moment_bohr_magnetons": 0.0, "start_made_by": "relaxation in the learned potential PET-OMat", "start_angstrom": {"symbols": ["Ag", "Ag", "Ag", "Ag", "Ag", "Ag", "Ag", "Ag", "Ag", "Ag", "Ag", "Ag", "Ag", "Ag", "Ag", "Ag", "Ag", "Ag", "Ag", "Ag", "Ag", "Ag", "Ag", "Ag", "Ag", "Ag", "Ag", "Ag", "Ag", "Ag", "Ag", "Ag", "Ag", "Ag", "Ag", "Ag", "Ag", "Ag", "Ag", "Ag", "Ag", "Ag", "Ag", "Ag", "Ag", "Ag", "Ag", "Ag", "Ag", "Ag", "Na", "Ag", "Ag", "Ag", "Ag", "Ag", "Ag", "Ag", "Ag", "Ag", "Ag", "Ag", "Ag", "Ag", "Ag", "Ag", "Ag", "Ag", "Ag", "Ag", "Ag", "Ag", "Ag", "Ag", "Ag", "Ag", "Ag", "Ag", "Ag", "Ag", "Ag", "Ag", "Ag", "Ag", "Ag", "Ag", "Ag", "Ag", "Ag", "Ag", "Ag", "Ag", "Ag", "Ag", "Ag", "Ag", "Ag", "Ag", "Ag", "Ag"], "cell": [[8.707596, -2.902532, 0.0], [2.902532, 8.707596, 0.0], [2.322026, 1.161013, 21.199068]], "positions": [[11.02295, 4.084281, 16.888786], [5.215084, 4.252428, 17.146504], [5.322739, 7.07126, 17.149045], [2.156379, 1.182905, 17.151548], [11.101827, 1.088654, 17.155216], [12.44656, 5.511626, 19.153038], [6.671019, 5.542854, 19.225236], [9.604309, 2.66182, 19.163526], [3.787542, 2.633443, 19.184059], [3.740266, 5.573228, 19.152537], [-0.012013, 0.025868, 0.031822], [8.705842, 0.03127, 0.037319], [8.708311, 2.930167, 0.043771], [5.214911, 4.090002, 21.214698], [2.877598, 5.824116, 0.037614], [1.464225, 1.505419, 2.091152], [10.184351, 1.451246, 2.101042], [10.124574, 4.397662, 2.100684], [4.328414, 4.348175, 2.090053], [7.247251, 1.475824, 2.029893], [2.896123, 2.922991, 4.34937], [2.885935, 5.906188, 4.078967], [11.683172, 5.841458, 4.076306], [8.618512, 0.009975, 4.077745], [8.711255, 2.845472, 4.077178], [4.282217, 7.324182, 14.662628], [9.570222, -0.273121, 14.926005], [9.045849, 3.733285, 14.664156], [11.362734, 2.10528, 14.661942], [4.881237, 3.196706, 14.634401], [9.296848, 1.723518, 12.656929], [2.858303, 2.923127, 12.661972], [11.016258, 4.08124, 12.605078], [4.665301, 5.253723, 12.65776], [12.746765, 6.436148, 12.660161], [11.316398, 2.048747, 10.599328], [4.931464, 3.213787, 10.611022], [4.350548, 7.280264, 10.616372], [9.562157, -0.277633, 10.587784], [8.984605, 3.774051, 10.599076], [4.637259, 5.278393, 8.537933], [1.150576, 0.558164, 8.539176], [9.242951, 1.757272, 8.539091], [2.897796, 2.915121, 8.612864], [11.056718, 4.076457, 8.548063], [9.627293, -0.332861, 6.559799], [9.046147, 3.844634, 6.562734], [2.548423, 4.893293, 6.560856], [4.868779, 3.260155, 6.564451], [4.345527, 7.274621, 6.285973], [5.21917, 1.183315, 16.891612], [10.950675, 7.088294, 17.152965], [8.288034, 1.192794, 17.14431], [8.025644, 4.01236, 17.155618], [8.130174, 6.826277, 17.148215], [6.672787, 2.616788, 19.183346], [9.572664, -0.262328, 19.226147], [6.67085, 8.459009, 19.193333], [9.601228, 5.503984, 19.153928], [6.649967, -0.265029, 19.182701], [5.808143, 2.934504, 0.036953], [5.808816, 5.821443, 0.031989], [2.902893, 0.028189, 0.02835], [11.024902, 6.977306, 21.220132], [5.795039, 0.025008, 0.03256], [7.271418, 4.411507, 2.100472], [7.281445, 7.261585, 2.091315], [4.316799, 1.497572, 2.092112], [7.229574, -1.457303, 2.089867], [4.347017, 7.279426, 2.020046], [8.701728, 5.828405, 4.350777], [5.783767, 0.103134, 4.077474], [5.876192, 2.94136, 4.079073], [5.718815, 5.821186, 4.074664], [2.905163, -0.054109, 4.071952], [7.233986, 1.50737, 14.631012], [6.668927, 5.531967, 14.925431], [3.193521, 0.843139, 14.635247], [8.448402, 7.864899, 14.632442], [10.67167, 6.051971, 14.666819], [6.371898, 7.52466, 12.671812], [8.667192, 5.805771, 12.64919], [5.211452, 1.177894, 12.630802], [7.572662, -0.572767, 12.670755], [6.96266, 3.538165, 12.67121], [5.503896, -0.851819, 10.611644], [10.729631, 6.120064, 10.599295], [7.250299, 1.467448, 10.627466], [6.659402, 5.528039, 10.587975], [3.1825, 0.878261, 10.612025], [7.536132, -0.5264, 8.539626], [6.953422, 3.457665, 8.541633], [6.342191, 7.566323, 8.540345], [8.698403, 5.820586, 8.61056], [5.250925, 1.172249, 8.552027], [6.723659, 5.471035, 6.558118], [3.242135, 0.942247, 6.559941], [5.449536, -0.91149, 6.559961], [10.674181, 6.164982, 6.562188], [7.246981, 1.468181, 6.287415]]}, "relaxed_by_dft_angstrom": {"symbols": ["Ag", "Ag", "Ag", "Ag", "Ag", "Ag", "Ag", "Ag", "Ag", "Ag", "Ag", "Ag", "Ag", "Ag", "Ag", "Ag", "Ag", "Ag", "Ag", "Ag", "Ag", "Ag", "Ag", "Ag", "Ag", "Ag", "Ag", "Ag", "Ag", "Ag", "Ag", "Ag", "Ag", "Ag", "Ag", "Ag", "Ag", "Ag", "Ag", "Ag", "Ag", "Ag", "Ag", "Ag", "Ag", "Ag", "Ag", "Ag", "Ag", "Ag", "Na", "Ag", "Ag", "Ag", "Ag", "Ag", "Ag", "Ag", "Ag", "Ag", "Ag", "Ag", "Ag", "Ag", "Ag", "Ag", "Ag", "Ag", "Ag", "Ag", "Ag", "Ag", "Ag", "Ag", "Ag", "Ag", "Ag", "Ag", "Ag", "Ag", "Ag", "Ag", "Ag", "Ag", "Ag", "Ag", "Ag", "Ag", "Ag", "Ag", "Ag", "Ag", "Ag", "Ag", "Ag", "Ag", "Ag", "Ag", "Ag", "Ag"], "cell": [[8.707596, -2.902532, 0.0], [2.902532, 8.707596, 0.0], [2.322026, 1.161013, 21.199068]], "positions": [[11.02295, 4.084281, 16.888786], [5.215084, 4.252428, 17.146504], [5.322739, 7.07126, 17.149045], [2.156379, 1.182905, 17.151548], [11.101827, 1.088654, 17.155216], [12.44656, 5.511626, 19.153038], [6.671019, 5.542854, 19.225236], [9.604309, 2.66182, 19.163526], [3.787542, 2.633443, 19.184059], [3.740266, 5.573228, 19.152537], [-0.012013, 0.025868, 0.031822], [8.705842, 0.03127, 0.037319], [8.708311, 2.930167, 0.043771], [5.214911, 4.090002, 21.214698], [2.877598, 5.824116, 0.037614], [1.464225, 1.505419, 2.091152], [10.184351, 1.451246, 2.101042], [10.124574, 4.397662, 2.100684], [4.328414, 4.348175, 2.090053], [7.247251, 1.475824, 2.029893], [2.896123, 2.922991, 4.34937], [2.885935, 5.906188, 4.078967], [11.683172, 5.841458, 4.076306], [8.618512, 0.009975, 4.077745], [8.711255, 2.845472, 4.077178], [4.282217, 7.324182, 14.662628], [9.570222, -0.273121, 14.926005], [9.045849, 3.733285, 14.664156], [11.362734, 2.10528, 14.661942], [4.881237, 3.196706, 14.634401], [9.296848, 1.723518, 12.656929], [2.858303, 2.923127, 12.661972], [11.016258, 4.08124, 12.605078], [4.665301, 5.253723, 12.65776], [12.746765, 6.436148, 12.660161], [11.316398, 2.048747, 10.599328], [4.931464, 3.213787, 10.611022], [4.350548, 7.280264, 10.616372], [9.562157, -0.277633, 10.587784], [8.984605, 3.774051, 10.599076], [4.637259, 5.278393, 8.537933], [1.150576, 0.558164, 8.539176], [9.242951, 1.757272, 8.539091], [2.897796, 2.915121, 8.612864], [11.056718, 4.076457, 8.548063], [9.627293, -0.332861, 6.559799], [9.046147, 3.844634, 6.562734], [2.548423, 4.893293, 6.560856], [4.868779, 3.260155, 6.564451], [4.345527, 7.274621, 6.285973], [5.21917, 1.183315, 16.891612], [10.950675, 7.088294, 17.152965], [8.288034, 1.192794, 17.14431], [8.025644, 4.01236, 17.155618], [8.130174, 6.826277, 17.148215], [6.672787, 2.616788, 19.183346], [9.572664, -0.262328, 19.226147], [6.67085, 8.459009, 19.193333], [9.601228, 5.503984, 19.153928], [6.649967, -0.265029, 19.182701], [5.808143, 2.934504, 0.036953], [5.808816, 5.821443, 0.031989], [2.902893, 0.028189, 0.02835], [11.024902, 6.977306, 21.220132], [5.795039, 0.025008, 0.03256], [7.271418, 4.411507, 2.100472], [7.281445, 7.261585, 2.091315], [4.316799, 1.497572, 2.092112], [7.229574, -1.457303, 2.089867], [4.347017, 7.279426, 2.020046], [8.701728, 5.828405, 4.350777], [5.783767, 0.103134, 4.077474], [5.876192, 2.94136, 4.079073], [5.718815, 5.821186, 4.074664], [2.905163, -0.054109, 4.071952], [7.233986, 1.50737, 14.631012], [6.668927, 5.531967, 14.925431], [3.193521, 0.843139, 14.635247], [8.448402, 7.864899, 14.632442], [10.67167, 6.051971, 14.666819], [6.371898, 7.52466, 12.671812], [8.667192, 5.805771, 12.64919], [5.211452, 1.177894, 12.630802], [7.572662, -0.572767, 12.670755], [6.96266, 3.538165, 12.67121], [5.503896, -0.851819, 10.611644], [10.729631, 6.120064, 10.599295], [7.250299, 1.467448, 10.627466], [6.659402, 5.528039, 10.587975], [3.1825, 0.878261, 10.612025], [7.536132, -0.5264, 8.539626], [6.953422, 3.457665, 8.541633], [6.342191, 7.566323, 8.540345], [8.698403, 5.820586, 8.61056], [5.250925, 1.172249, 8.552027], [6.723659, 5.471035, 6.558118], [3.242135, 0.942247, 6.559941], [5.449536, -0.91149, 6.559961], [10.674181, 6.164982, 6.562188], [7.246981, 1.468181, 6.287415]]}}, {"cell": "Σ5(100) twist boundary with one Na", "site": "in place of one Ag, 0.2 Å from site 1, with like sites only 2.71 Å apart, 11 neighbours at 2.73–3.38 Å and the next at 3.79", "energy_from_the_grain_eV": -0.193, "k_mesh": [4, 4, 2], "energy_eV": -754273.7805921566, "stress_GPa": [[0.7944, 0.0095, -0.1439], [0.0095, 0.8495, -0.0948], [-0.1439, -0.0948, 0.0552]], "total_site_moment_bohr_magnetons": 0.0, "start_made_by": "relaxation in the learned potential PET-OMat", "start_angstrom": {"symbols": ["Ag", "Ag", "Na", "Ag", "Ag", "Ag", "Ag", "Ag", "Ag", "Ag", "Ag", "Ag", "Ag", "Ag", "Ag", "Ag", "Ag", "Ag", "Ag", "Ag", "Ag", "Ag", "Ag", "Ag", "Ag", "Ag", "Ag", "Ag", "Ag", "Ag", "Ag", "Ag", "Ag", "Ag", "Ag", "Ag", "Ag", "Ag", "Ag", "Ag", "Ag", "Ag", "Ag", "Ag", "Ag", "Ag", "Ag", "Ag", "Ag", "Ag", "Ag", "Ag", "Ag", "Ag", "Ag", "Ag", "Ag", "Ag", "Ag", "Ag", "Ag", "Ag", "Ag", "Ag", "Ag", "Ag", "Ag", "Ag", "Ag", "Ag", "Ag", "Ag", "Ag", "Ag", "Ag", "Ag", "Ag", "Ag", "Ag", "Ag", "Ag", "Ag", "Ag", "Ag", "Ag", "Ag", "Ag", "Ag", "Ag", "Ag", "Ag", "Ag", "Ag", "Ag", "Ag", "Ag", "Ag", "Ag", "Ag", "Ag"], "cell": [[8.707596, -2.902532, 0.0], [2.902532, 8.707596, 0.0], [2.322026, 1.161013, 21.199068]], "positions": [[10.973304, 4.127796, 16.880322], [5.272808, 4.124207, 17.182259], [5.428714, 7.128912, 16.984984], [2.385947, 1.375944, 17.208699], [11.119242, 1.251867, 17.197959], [12.56749, 5.576619, 19.169084], [6.756966, 5.588291, 19.208326], [9.65337, 2.709872, 19.175304], [3.880022, 2.683149, 19.203211], [3.826438, 5.623702, 19.161974], [0.073973, 0.072185, 0.029278], [8.781238, 0.070802, 0.04394], [8.797154, 2.97445, 0.046616], [5.300712, 4.134377, 21.21312], [2.977688, 5.878534, 0.005239], [1.534178, 1.542208, 2.093125], [10.266824, 1.500113, 2.084073], [10.203111, 4.443213, 2.102765], [4.405329, 4.388863, 2.085068], [7.312804, 1.520358, 2.029563], [2.929834, 2.937086, 4.342897], [2.95737, 5.931286, 4.078605], [11.749081, 5.892598, 4.104948], [8.688344, 0.064831, 4.054473], [8.788641, 2.876953, 4.070522], [4.142548, 7.27949, 14.560287], [9.533473, -0.290395, 14.927584], [8.975007, 3.646987, 14.667651], [11.287227, 2.056137, 14.636394], [4.779334, 3.102122, 14.708859], [9.195918, 1.659983, 12.666076], [2.791433, 2.878373, 12.660627], [10.894499, 4.045733, 12.584006], [4.600442, 5.169592, 12.672384], [12.656979, 6.424157, 12.66926], [11.237627, 2.007396, 10.6088], [4.855275, 3.170893, 10.601775], [4.267154, 7.23268, 10.628906], [9.481494, -0.316901, 10.587928], [8.898052, 3.733116, 10.59285], [4.559591, 5.240168, 8.533175], [1.074885, 0.517867, 8.550426], [9.179174, 1.716949, 8.539127], [2.825377, 2.889852, 8.610893], [10.986409, 4.035312, 8.550152], [9.563133, -0.379546, 6.560812], [8.967285, 3.819045, 6.584004], [2.469757, 4.868977, 6.530577], [4.80756, 3.215203, 6.562326], [4.31815, 7.251657, 6.294586], [5.256858, 1.122147, 16.893446], [11.199513, 7.065062, 17.166795], [8.275583, 1.239725, 17.129043], [8.066947, 4.118396, 17.173762], [8.360852, 6.895108, 17.157444], [6.73169, 2.627385, 19.161294], [9.644392, -0.192809, 19.237208], [6.797733, 8.520589, 19.166079], [9.709712, 5.544575, 19.178415], [6.741532, -0.214943, 19.142025], [5.880082, 2.967351, 0.031729], [5.890954, 5.867777, 0.019075], [2.991123, 0.073201, 0.055335], [11.094366, 7.035322, 21.223335], [5.861008, 0.069908, 0.037091], [7.340854, 4.442062, 2.093673], [7.3534, 7.299895, 2.091663], [4.393286, 1.547722, 2.110413], [7.301072, -1.421886, 2.092756], [4.409763, 7.319888, 2.022308], [8.734391, 5.837389, 4.344112], [5.855725, 0.127935, 4.078663], [5.947307, 2.99314, 4.109418], [5.785293, 5.870224, 4.057066], [2.977056, -0.024141, 4.071168], [7.11435, 1.438953, 14.671646], [6.653611, 5.403192, 14.857973], [3.11006, 0.78854, 14.660705], [8.300009, 7.863849, 14.64426], [10.537801, 6.045761, 14.714998], [6.277425, 7.48136, 12.669722], [8.583251, 5.773291, 12.658561], [5.122591, 1.142853, 12.616255], [7.469615, -0.615903, 12.687372], [6.885258, 3.456862, 12.668926], [5.4193, -0.893055, 10.61385], [10.650445, 6.086446, 10.601793], [7.173509, 1.414252, 10.618837], [6.580491, 5.482206, 10.59378], [3.096972, 0.837175, 10.607816], [7.459793, -0.56674, 8.527847], [6.878343, 3.416585, 8.546798], [6.272424, 7.524412, 8.545507], [8.626539, 5.794608, 8.61095], [5.180363, 1.128921, 8.549312], [6.657619, 5.426203, 6.563795], [3.163894, 0.91548, 6.583731], [5.370421, -0.93846, 6.530449], [10.613837, 6.116771, 6.561601], [7.221269, 1.444347, 6.291899]]}, "relaxed_by_dft_angstrom": {"symbols": ["Ag", "Ag", "Na", "Ag", "Ag", "Ag", "Ag", "Ag", "Ag", "Ag", "Ag", "Ag", "Ag", "Ag", "Ag", "Ag", "Ag", "Ag", "Ag", "Ag", "Ag", "Ag", "Ag", "Ag", "Ag", "Ag", "Ag", "Ag", "Ag", "Ag", "Ag", "Ag", "Ag", "Ag", "Ag", "Ag", "Ag", "Ag", "Ag", "Ag", "Ag", "Ag", "Ag", "Ag", "Ag", "Ag", "Ag", "Ag", "Ag", "Ag", "Ag", "Ag", "Ag", "Ag", "Ag", "Ag", "Ag", "Ag", "Ag", "Ag", "Ag", "Ag", "Ag", "Ag", "Ag", "Ag", "Ag", "Ag", "Ag", "Ag", "Ag", "Ag", "Ag", "Ag", "Ag", "Ag", "Ag", "Ag", "Ag", "Ag", "Ag", "Ag", "Ag", "Ag", "Ag", "Ag", "Ag", "Ag", "Ag", "Ag", "Ag", "Ag", "Ag", "Ag", "Ag", "Ag", "Ag", "Ag", "Ag", "Ag"], "cell": [[8.707596, -2.902532, 0.0], [2.902532, 8.707596, 0.0], [2.322026, 1.161013, 21.199068]], "positions": [[10.976891, 4.12794, 16.878607], [5.2711, 4.122094, 17.179005], [5.417598, 7.122725, 16.98727], [2.379879, 1.365595, 17.207363], [11.121261, 1.248852, 17.196041], [12.564287, 5.576019, 19.165828], [6.749519, 5.589698, 19.208436], [9.653662, 2.70965, 19.176486], [3.87748, 2.680461, 19.200281], [3.827104, 5.622988, 19.161452], [0.074771, 0.071933, 0.026912], [8.782729, 0.069919, 0.043866], [8.795918, 2.974406, 0.043183], [5.298982, 4.13281, 21.21564], [2.975867, 5.880894, 0.004603], [1.537959, 1.538692, 2.089169], [10.267132, 1.499293, 2.083074], [10.20687, 4.441727, 2.102023], [4.406694, 4.391097, 2.083347], [7.315238, 1.521209, 2.026553], [2.931928, 2.935394, 4.34809], [2.960807, 5.926244, 4.078727], [11.752015, 5.892353, 4.103977], [8.695927, 0.063871, 4.052204], [8.794321, 2.880189, 4.070387], [4.156525, 7.277732, 14.570827], [9.534709, -0.285485, 14.93537], [8.974521, 3.654071, 14.669643], [11.288133, 2.058487, 14.639377], [4.77944, 3.107135, 14.708276], [9.196719, 1.661252, 12.669498], [2.79046, 2.87825, 12.657876], [10.901711, 4.04568, 12.585291], [4.598889, 5.172851, 12.672624], [12.656603, 6.421032, 12.670819], [11.236654, 2.008034, 10.609516], [4.852803, 3.172503, 10.603259], [4.267685, 7.233295, 10.626976], [9.479765, -0.31869, 10.591583], [8.898509, 3.731451, 10.595371], [4.55721, 5.237881, 8.532039], [1.073776, 0.518187, 8.549878], [9.178866, 1.714163, 8.5407], [2.822017, 2.889324, 8.613612], [10.983598, 4.035928, 8.552423], [9.556511, -0.379716, 6.559187], [8.96592, 3.815213, 6.582391], [2.469244, 4.868747, 6.529404], [4.810649, 3.210595, 6.560175], [4.31922, 7.251827, 6.288601], [5.250372, 1.122786, 16.882201], [11.187145, 7.068181, 17.165607], [8.272794, 1.247732, 17.128719], [8.068616, 4.126693, 17.170964], [8.343586, 6.908158, 17.166957], [6.731688, 2.633719, 19.161663], [9.643325, -0.192292, 19.238165], [6.792581, 8.515819, 19.162374], [9.706031, 5.544323, 19.176199], [6.74379, -0.209867, 19.143548], [5.877022, 2.968543, 0.031017], [5.892651, 5.866497, 0.017303], [2.993317, 0.070261, 0.05028], [11.09563, 7.035113, 21.223631], [5.861724, 0.071763, 0.036898], [7.343592, 4.440657, 2.090199], [7.353058, 7.29904, 2.090671], [4.396576, 1.547419, 2.111283], [7.303854, -1.422506, 2.089614], [4.413872, 7.32025, 2.019076], [8.736181, 5.835241, 4.348507], [5.861337, 0.121742, 4.07923], [5.949632, 2.993363, 4.109068], [5.791788, 5.868687, 4.056998], [2.983421, -0.021459, 4.07246], [7.117268, 1.442855, 14.674877], [6.65002, 5.408152, 14.864623], [3.109165, 0.79186, 14.662482], [8.303565, 7.859363, 14.649564], [10.550027, 6.047739, 14.714974], [6.280188, 7.482502, 12.671802], [8.587049, 5.77304, 12.658339], [5.123625, 1.143906, 12.615858], [7.467357, -0.612925, 12.689119], [6.884875, 3.456149, 12.669307], [5.418696, -0.893379, 10.614917], [10.649617, 6.088381, 10.6032], [7.172998, 1.414809, 10.617542], [6.579513, 5.479874, 10.596468], [3.096996, 0.835203, 10.609694], [7.456946, -0.569271, 8.526327], [6.878486, 3.416159, 8.54662], [6.27172, 7.520816, 8.546993], [8.624863, 5.79385, 8.613027], [5.17608, 1.128987, 8.552419], [6.65273, 5.42539, 6.563085], [3.160619, 0.912426, 6.583384], [5.367915, -0.93722, 6.528472], [10.616121, 6.114227, 6.557095], [7.221947, 1.443436, 6.287456]]}}, {"cell": "Σ5(100) twist boundary with one Na", "site": "in place of one Ag, 0.0 Å from site 3, with like sites only 2.85 Å apart, 12 neighbours at 2.88–3.09 Å and the next at 3.98", "energy_from_the_grain_eV": -0.043, "k_mesh": [4, 4, 2], "energy_eV": -754273.6322740673, "stress_GPa": [[0.8654, -0.024, 0.0722], [-0.024, 0.8675, -0.0245], [0.0722, -0.0245, 0.1258]], "total_site_moment_bohr_magnetons": 0.0, "start_made_by": "relaxation in the learned potential PET-OMat", "start_angstrom": {"symbols": ["Ag", "Ag", "Ag", "Ag", "Ag", "Ag", "Ag", "Ag", "Ag", "Ag", "Ag", "Ag", "Ag", "Ag", "Ag", "Ag", "Ag", "Ag", "Ag", "Ag", "Ag", "Ag", "Ag", "Ag", "Ag", "Ag", "Ag", "Ag", "Ag", "Ag", "Ag", "Ag", "Ag", "Ag", "Ag", "Ag", "Ag", "Ag", "Ag", "Ag", "Ag", "Ag", "Ag", "Ag", "Ag", "Ag", "Ag", "Ag", "Ag", "Ag", "Ag", "Ag", "Ag", "Ag", "Ag", "Ag", "Ag", "Ag", "Ag", "Ag", "Ag", "Ag", "Ag", "Ag", "Ag", "Ag", "Ag", "Ag", "Ag", "Ag", "Ag", "Ag", "Ag", "Ag", "Ag", "Ag", "Ag", "Ag", "Ag", "Ag", "Ag", "Na", "Ag", "Ag", "Ag", "Ag", "Ag", "Ag", "Ag", "Ag", "Ag", "Ag", "Ag", "Ag", "Ag", "Ag", "Ag", "Ag", "Ag", "Ag"], "cell": [[8.707596, -2.902532, 0.0], [2.902532, 8.707596, 0.0], [2.322026, 1.161013, 21.199068]], "positions": [[11.009972, 4.095234, 16.900571], [5.144339, 4.173073, 17.162597], [5.248381, 7.011758, 17.186803], [2.192085, 1.180681, 17.152481], [10.978358, 1.124391, 17.172013], [12.409662, 5.527381, 19.148948], [6.626763, 5.546002, 19.222371], [9.547966, 2.683269, 19.163065], [3.749579, 2.623439, 19.149586], [3.690117, 5.569526, 19.155422], [-0.048878, 0.03606, 0.020987], [8.668705, 0.032775, 0.017501], [8.667444, 2.942424, 0.035676], [5.169902, 4.095233, 21.203854], [2.844214, 5.842424, 0.01723], [1.421024, 1.519757, 2.083262], [10.148141, 1.464944, 2.088056], [10.085079, 4.411369, 2.083682], [4.289904, 4.361087, 2.078162], [7.210996, 1.475782, 2.013979], [2.879718, 2.93325, 4.336053], [2.843328, 5.920631, 4.073437], [11.645085, 5.849337, 4.058914], [8.584796, 0.020954, 4.074119], [8.669875, 2.860879, 4.060098], [4.337408, 7.314255, 14.663232], [9.596907, -0.263369, 14.944272], [9.105763, 3.676114, 14.723559], [11.448142, 2.079986, 14.682206], [4.928626, 3.12984, 14.666085], [9.344366, 1.742227, 12.679936], [2.904507, 2.908332, 12.679893], [11.091697, 4.049066, 12.615792], [4.75575, 5.213492, 12.681951], [12.780668, 6.443526, 12.680877], [11.362481, 2.03128, 10.608243], [4.96821, 3.197677, 10.608896], [4.393542, 7.264455, 10.618461], [9.607746, -0.281032, 10.595626], [9.034754, 3.743023, 10.583552], [4.662155, 5.270312, 8.525112], [1.204055, 0.547961, 8.521767], [9.279656, 1.734398, 8.518345], [2.931166, 2.902941, 8.603764], [11.093367, 4.063549, 8.548509], [9.659571, -0.352781, 6.534876], [9.085532, 3.835674, 6.548589], [2.581741, 4.882107, 6.55371], [4.901177, 3.262904, 6.555695], [4.363495, 7.27213, 6.278262], [5.191125, 1.205795, 16.912505], [10.950606, 7.097201, 17.163674], [8.159044, 1.213216, 17.180862], [8.000073, 4.090333, 17.159897], [8.072295, 6.926818, 17.178609], [6.607461, 2.624747, 19.151845], [9.531358, -0.25621, 19.219013], [6.642561, 8.486083, 19.163986], [9.559851, 5.528187, 19.147254], [6.591094, -0.231534, 19.157793], [5.759913, 2.938688, 0.02154], [5.767722, 5.836613, 0.017715], [2.86019, 0.040245, 0.035656], [10.975971, 6.99823, 21.202858], [5.747155, 0.036414, 0.017037], [7.231026, 4.421413, 2.084116], [7.244264, 7.267805, 2.088391], [4.279189, 1.506253, 2.081684], [7.188677, -1.443062, 2.080372], [4.308706, 7.281333, 2.01402], [8.683749, 5.834088, 4.342056], [5.737036, 0.112996, 4.07888], [5.844119, 2.941067, 4.053981], [5.687014, 5.819592, 4.078822], [2.857845, -0.043859, 4.054252], [7.239616, 1.515301, 14.664539], [6.646291, 5.528568, 14.990879], [3.269398, 0.826813, 14.686191], [8.528255, 7.93246, 14.722887], [10.759706, 6.041542, 14.689489], [6.386792, 7.548766, 12.677892], [8.692776, 5.803933, 12.698107], [5.242054, 1.127279, 12.615112], [7.628799, -0.548994, 12.68634], [6.994806, 3.474538, 12.668676], [5.539615, -0.848411, 10.579658], [10.797703, 6.112303, 10.589268], [7.294836, 1.451658, 10.618338], [6.67955, 5.511054, 10.570499], [3.213781, 0.872095, 10.605628], [7.581858, -0.538739, 8.537573], [6.993898, 3.450166, 8.533669], [6.378322, 7.557978, 8.530472], [8.737162, 5.80307, 8.624803], [5.289428, 1.177152, 8.534411], [6.757282, 5.468517, 6.549235], [3.296845, 0.932189, 6.534361], [5.501486, -0.924813, 6.565793], [10.706034, 6.147864, 6.568392], [7.264706, 1.467547, 6.278407]]}, "relaxed_by_dft_angstrom": {"symbols": ["Ag", "Ag", "Ag", "Ag", "Ag", "Ag", "Ag", "Ag", "Ag", "Ag", "Ag", "Ag", "Ag", "Ag", "Ag", "Ag", "Ag", "Ag", "Ag", "Ag", "Ag", "Ag", "Ag", "Ag", "Ag", "Ag", "Ag", "Ag", "Ag", "Ag", "Ag", "Ag", "Ag", "Ag", "Ag", "Ag", "Ag", "Ag", "Ag", "Ag", "Ag", "Ag", "Ag", "Ag", "Ag", "Ag", "Ag", "Ag", "Ag", "Ag", "Ag", "Ag", "Ag", "Ag", "Ag", "Ag", "Ag", "Ag", "Ag", "Ag", "Ag", "Ag", "Ag", "Ag", "Ag", "Ag", "Ag", "Ag", "Ag", "Ag", "Ag", "Ag", "Ag", "Ag", "Ag", "Ag", "Ag", "Ag", "Ag", "Ag", "Ag", "Na", "Ag", "Ag", "Ag", "Ag", "Ag", "Ag", "Ag", "Ag", "Ag", "Ag", "Ag", "Ag", "Ag", "Ag", "Ag", "Ag", "Ag", "Ag"], "cell": [[8.707596, -2.902532, 0.0], [2.902532, 8.707596, 0.0], [2.322026, 1.161013, 21.199068]], "positions": [[11.009972, 4.095234, 16.900571], [5.144339, 4.173073, 17.162597], [5.248381, 7.011758, 17.186803], [2.192085, 1.180681, 17.152481], [10.978358, 1.124391, 17.172013], [12.409662, 5.527381, 19.148948], [6.626763, 5.546002, 19.222371], [9.547966, 2.683269, 19.163065], [3.749579, 2.623439, 19.149586], [3.690117, 5.569526, 19.155422], [-0.048878, 0.03606, 0.020987], [8.668705, 0.032775, 0.017501], [8.667444, 2.942424, 0.035676], [5.169902, 4.095233, 21.203854], [2.844214, 5.842424, 0.01723], [1.421024, 1.519757, 2.083262], [10.148141, 1.464944, 2.088056], [10.085079, 4.411369, 2.083682], [4.289904, 4.361087, 2.078162], [7.210996, 1.475782, 2.013979], [2.879718, 2.93325, 4.336053], [2.843328, 5.920631, 4.073437], [11.645085, 5.849337, 4.058914], [8.584796, 0.020954, 4.074119], [8.669875, 2.860879, 4.060098], [4.337408, 7.314255, 14.663232], [9.596907, -0.263369, 14.944272], [9.105763, 3.676114, 14.723559], [11.448142, 2.079986, 14.682206], [4.928626, 3.12984, 14.666085], [9.344366, 1.742227, 12.679936], [2.904507, 2.908332, 12.679893], [11.091697, 4.049066, 12.615792], [4.75575, 5.213492, 12.681951], [12.780668, 6.443526, 12.680877], [11.362481, 2.03128, 10.608243], [4.96821, 3.197677, 10.608896], [4.393542, 7.264455, 10.618461], [9.607746, -0.281032, 10.595626], [9.034754, 3.743023, 10.583552], [4.662155, 5.270312, 8.525112], [1.204055, 0.547961, 8.521767], [9.279656, 1.734398, 8.518345], [2.931166, 2.902941, 8.603764], [11.093367, 4.063549, 8.548509], [9.659571, -0.352781, 6.534876], [9.085532, 3.835674, 6.548589], [2.581741, 4.882107, 6.55371], [4.901177, 3.262904, 6.555695], [4.363495, 7.27213, 6.278262], [5.191125, 1.205795, 16.912505], [10.950606, 7.097201, 17.163674], [8.159044, 1.213216, 17.180862], [8.000073, 4.090333, 17.159897], [8.072295, 6.926818, 17.178609], [6.607461, 2.624747, 19.151845], [9.531358, -0.25621, 19.219013], [6.642561, 8.486083, 19.163986], [9.559851, 5.528187, 19.147254], [6.591094, -0.231534, 19.157793], [5.759913, 2.938688, 0.02154], [5.767722, 5.836613, 0.017715], [2.86019, 0.040245, 0.035656], [10.975971, 6.99823, 21.202858], [5.747155, 0.036414, 0.017037], [7.231026, 4.421413, 2.084116], [7.244264, 7.267805, 2.088391], [4.279189, 1.506253, 2.081684], [7.188677, -1.443062, 2.080372], [4.308706, 7.281333, 2.01402], [8.683749, 5.834088, 4.342056], [5.737036, 0.112996, 4.07888], [5.844119, 2.941067, 4.053981], [5.687014, 5.819592, 4.078822], [2.857845, -0.043859, 4.054252], [7.239616, 1.515301, 14.664539], [6.646291, 5.528568, 14.990879], [3.269398, 0.826813, 14.686191], [8.528255, 7.93246, 14.722887], [10.759706, 6.041542, 14.689489], [6.386792, 7.548766, 12.677892], [8.692776, 5.803933, 12.698107], [5.242054, 1.127279, 12.615112], [7.628799, -0.548994, 12.68634], [6.994806, 3.474538, 12.668676], [5.539615, -0.848411, 10.579658], [10.797703, 6.112303, 10.589268], [7.294836, 1.451658, 10.618338], [6.67955, 5.511054, 10.570499], [3.213781, 0.872095, 10.605628], [7.581858, -0.538739, 8.537573], [6.993898, 3.450166, 8.533669], [6.378322, 7.557978, 8.530472], [8.737162, 5.80307, 8.624803], [5.289428, 1.177152, 8.534411], [6.757282, 5.468517, 6.549235], [3.296845, 0.932189, 6.534361], [5.501486, -0.924813, 6.565793], [10.706034, 6.147864, 6.568392], [7.264706, 1.467547, 6.278407]]}}], "run_times": ["r²SCAN equation of state in the DFT code (1 atoms): 14 s on 16 vCPUs (Intel Xeon).", "vibrations with the learned potential PET-OMat (108 atoms): 63 s on 16 vCPUs (Intel Xeon).", "search for sites, and vibrations, with the learned potential PET-OMat, 4 runs (88 to 108 atoms): 91 to 174 s each on 16 vCPUs (AMD EPYC, Intel Xeon).", "r²SCAN relaxation, 14 runs (88 to 108 atoms): 119 to 563 s each on 16 vCPUs (AMD EPYC, Intel Xeon).", "search for the boundary's structure with the learned potential PET-OMat, 3 runs (88 to 100 atoms): 48 to 56 s each on 16 vCPUs (Intel Xeon)."]}